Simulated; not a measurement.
{"material": "Ca in Rh at 800 K", "family": "solutes at the grain boundaries of liners, plugs and other chip metals", "design": {"metal": "Rh", "solute": "Ca", "kelvin": 800}, "subject": "A solute's segregation to high-angle grain boundaries of a metal", "method": "The DFT code: r²SCAN with PAW at 420 eV and Gaussian smearing of 0.2 eV, extrapolated to none, with spin where the host is Co, and a starting spin on solutes that may keep one. One solute lies in a crystal of 96 to 128 atoms, or at one of three high-angle boundaries in a periodic bicrystal of 80 to 112. The learned potential PET-OMat (or PET-MAD, for Ti, and for O and F in Co, Mo and W) picks up to four sites at each, and DFT relaxes them. The boundaries' widths, the harmonic vibrations and the thermal expansion come from such a potential. White and Coghlan's isotherm combines the sites. Each energy is corrected, from DFT's stress, for the strain that the cell would release if the grain could swell or the boundary widen. The boundary's stiffness is the potential's.", "check_against_measurements": {"summary": "No usable free energy of one solute was found measured in any of these metals, so the checks are on others. On fourteen pairs in Cu, Ni, Al, Pt and Nb, the change between two solutes was 0.28 eV off, against 0.46 for predicting no change, and on ten in Fe it was 0.55 against 0.35, mostly since P and S were 1.1 and 0.7 eV too strong, with nearly every large change in the right direction. The measured values were about 0.6 of ours, so the error grows with the strength. Four pairs in hcp metals were checked, which is too few for a verdict. Ca and Y in Mg (−0.37 and −0.25 eV) were near the −0.32 and −0.27 that we derived from single boundaries' profiles (Mouhib 2024, whose own value from the peak is about −0.16, and Robson 2016). Co and Cr in Zr were too strong by 1.2 and 0.5 eV, against tracer diffusion's −0.07 and 0 (Corvalán Moya 2007), and the cause is unchecked. In an as-grown Ru film, which needn't be at equilibrium, one impurity that segregates in our calculation wasn't enriched at the boundaries (Wang and co-workers). Nothing checks the deepest site or the added volume, and the clean boundaries' energies, which the reports print, failed a check against hot metals, by threefold in W and Mo.", "properties": {"free energy of segregation to the boundaries": {"bar": "unchecked", "least_change_taken_as_resolved": "0.7 eV"}}, "failed": {"a clean boundary's energy": "an error in a change of 0.60 in the logarithm, against a bar of 0.30 and 0.50 for predicting no change"}}, "limits": "Three ordered boundaries stand for a polycrystal's. The sites fill independently, so solutes neither attract nor repel one another, beyond their own images 5 to 10 Å away. Whether the solute would dissolve or precipitate isn't tested. A site is set aside if the boundary rebuilds around it and stays so without the solute. In the small cell one grain can slide about 1 Å towards a solute. Such sites are kept, and their number is rough. A solute with no preference comes out near −0.05 eV, since the sites that are counted can make several monolayers. The boundaries in Ti, hcp Co and Au include twins or other boundaries of low energy, since some that are more general rebuild in the potential. r²SCAN in the DFT code gives hcp Co a fault of −75 mJ/m², against a measured 27 (Korner 1983), and magnetises Pd, which is held nonmagnetic here. The causes are unchecked. A solute with spin starts from one state in each cell, and no lower one is sought. In test cells of non-magnetic metals, of which only Cu's had a grain boundary, other starts lowered none by more than 0.13 eV, except Co in Au (0.7 eV). At the twist boundaries of Ti and hcp Co, the k-mesh lacks some of the cell's symmetry along its long axis, which the DFT code may warn of. The effect wasn't measured.", "values": [{"property": "volume that one dissolved atom adds", "value": 7.423, "unit": "Å³"}, {"property": "free energy of segregation to the boundaries", "value": -1.232, "unit": "eV"}, {"property": "segregation energy at the deepest site that was calculated", "value": -1.516, "unit": "eV"}], "free_energy_of_segregation_eV_by_kelvin": {"400": -1.312, "500": -1.292, "600": -1.273, "700": -1.252, "800": -1.232, "900": -1.213}, "report": "Rh is fcc here, with a = 3.800 Å and a bulk modulus of 282 GPa.\nIn the grain, Ca (in place of one Rh, 12 neighbours at 2.75 Å and the next at 3.78) changes the volume by +7.42 Å³, or +54% of one Rh atom's. The learned potential PET-OMat relaxed that cell, and r²SCAN relaxed it further.\nThe energy to move one Ca from the grain to each site, without vibrations, so that a negative one attracts it. The learned potential PET-OMat picked and first relaxed these sites, and r²SCAN in the DFT code relaxed them further wherever its forces asked for that. A site's number names a place in that clean boundary, and is the same for every solute in this metal. Its count can take in other sites that are nearly alike.\n  Σ5(210) tilt, clean 1.48 J/m² at 0 K:\n    -1.52 eV, counted as 6.2 sites/nm² (in place of one Rh, 0.0 Å from site 2, 12 neighbours at 2.87–2.90 Å and the next at 3.80)\n    -1.42 eV, counted as 6.2 sites/nm² (in place of one Rh, 0.5 Å from site 3, 15 neighbours at 2.71–3.42 Å and the next at 3.77)\n    -1.33 eV, counted as 6.2 sites/nm² (in place of one Rh, 0.6 Å from site 3, 15 neighbours at 2.70–3.42 Å and the next at 3.78)\n  Σ9(221) tilt, clean 1.19 J/m² at 0 K:\n    -0.81 eV, counted as 9.2 sites/nm² (in place of one Rh, 0.4 Å from site 2, with like sites only 2.69 Å apart, 11 neighbours at 2.52–3.08 Å and the next at 3.35)\n    -0.49 eV, counted as 9.2 sites/nm² (in place of one Rh, 0.3 Å from site 3, with like sites only 2.69 Å apart, 13 neighbours at 2.67–3.38 Å and the next at 3.86)\n    -0.41 eV, counted as 9.2 sites/nm² (in place of one Rh, 0.4 Å from site 4, with like sites only 2.69 Å apart, 11 neighbours at 2.65–3.04 Å and the next at 3.40)\n  Σ5(100) twist, clean 1.22 J/m² at 0 K:\n    -1.14 eV, counted as 5.5 sites/nm² (in place of one Rh, 0.0 Å from site 2, 12 neighbours at 2.82–2.86 Å and the next at 3.74)\n    -0.71 eV, counted as 22.2 sites/nm² (in place of one Rh, 0.3 Å from site 1, with like sites only 2.46 Å apart, 11 neighbours at 2.52–3.12 Å and the next at 3.49)\n    Sites set aside, since the metal stayed rebuilt in the potential once the solute was gone: 1.\nTo the three boundaries together, at 800 K and a quarter of a monolayer, the free energy of segregation is -1.23 eV. It would be -1.30 without the vibrations and thermal expansion, which are the learned potential's, on the structures that it relaxed.", "cells": [{"cell": "clean grain", "k_mesh": [6, 6, 6], "energy_eV": -692849.3279165209, "stress_GPa": [[-0.2297, 0.0, -0.0], [0.0, -0.2297, 0.0], [-0.0, 0.0, -0.2297]], "total_site_moment_bohr_magnetons": 0.0, "start_made_by": "the ideal lattice", "start_angstrom": {"symbols": ["Rh", "Rh", "Rh", "Rh", "Rh", "Rh", "Rh", "Rh", "Rh", "Rh", "Rh", "Rh", "Rh", "Rh", "Rh", "Rh", "Rh", "Rh", "Rh", "Rh", "Rh", "Rh", "Rh", "Rh", "Rh", "Rh", "Rh", "Rh", "Rh", "Rh", "Rh", "Rh", "Rh", "Rh", "Rh", "Rh", "Rh", "Rh", "Rh", "Rh", "Rh", "Rh", "Rh", "Rh", "Rh", "Rh", "Rh", "Rh", "Rh", "Rh", "Rh", "Rh", "Rh", "Rh", "Rh", "Rh", "Rh", "Rh", "Rh", "Rh", "Rh", "Rh", "Rh", "Rh", "Rh", "Rh", "Rh", "Rh", "Rh", "Rh", "Rh", "Rh", "Rh", "Rh", "Rh", "Rh", "Rh", "Rh", "Rh", "Rh", "Rh", "Rh", "Rh", "Rh", "Rh", "Rh", "Rh", "Rh", "Rh", "Rh", "Rh", "Rh", "Rh", "Rh", "Rh", "Rh", "Rh", "Rh", "Rh", "Rh", "Rh", "Rh", "Rh", "Rh", "Rh", "Rh", "Rh", "Rh"], "cell": [[11.3991, 0.0, 0.0], [0.0, 11.3991, 0.0], [0.0, 0.0, 11.3991]], "positions": [[0.0, 0.0, 0.0], [0.0, 1.89985, 1.89985], [1.89985, 0.0, 1.89985], [1.89985, 1.89985, 0.0], [0.0, 0.0, 3.7997], [0.0, 1.89985, 5.69955], [1.89985, 0.0, 5.69955], [1.89985, 1.89985, 3.7997], [0.0, 0.0, 7.5994], [0.0, 1.89985, 9.49925], [1.89985, 0.0, 9.49925], [1.89985, 1.89985, 7.5994], [0.0, 3.7997, 0.0], [0.0, 5.69955, 1.89985], [1.89985, 3.7997, 1.89985], [1.89985, 5.69955, 0.0], [0.0, 3.7997, 3.7997], [0.0, 5.69955, 5.69955], [1.89985, 3.7997, 5.69955], [1.89985, 5.69955, 3.7997], [0.0, 3.7997, 7.5994], [0.0, 5.69955, 9.49925], [1.89985, 3.7997, 9.49925], [1.89985, 5.69955, 7.5994], [0.0, 7.5994, 0.0], [0.0, 9.49925, 1.89985], [1.89985, 7.5994, 1.89985], [1.89985, 9.49925, 0.0], [0.0, 7.5994, 3.7997], [0.0, 9.49925, 5.69955], [1.89985, 7.5994, 5.69955], [1.89985, 9.49925, 3.7997], [0.0, 7.5994, 7.5994], [0.0, 9.49925, 9.49925], [1.89985, 7.5994, 9.49925], [1.89985, 9.49925, 7.5994], [3.7997, 0.0, 0.0], [3.7997, 1.89985, 1.89985], [5.69955, 0.0, 1.89985], [5.69955, 1.89985, 0.0], [3.7997, 0.0, 3.7997], [3.7997, 1.89985, 5.69955], [5.69955, 0.0, 5.69955], [5.69955, 1.89985, 3.7997], [3.7997, 0.0, 7.5994], [3.7997, 1.89985, 9.49925], [5.69955, 0.0, 9.49925], [5.69955, 1.89985, 7.5994], [3.7997, 3.7997, 0.0], [3.7997, 5.69955, 1.89985], [5.69955, 3.7997, 1.89985], [5.69955, 5.69955, 0.0], [3.7997, 3.7997, 3.7997], [3.7997, 5.69955, 5.69955], [5.69955, 3.7997, 5.69955], [5.69955, 5.69955, 3.7997], [3.7997, 3.7997, 7.5994], [3.7997, 5.69955, 9.49925], [5.69955, 3.7997, 9.49925], [5.69955, 5.69955, 7.5994], [3.7997, 7.5994, 0.0], [3.7997, 9.49925, 1.89985], [5.69955, 7.5994, 1.89985], [5.69955, 9.49925, 0.0], [3.7997, 7.5994, 3.7997], [3.7997, 9.49925, 5.69955], [5.69955, 7.5994, 5.69955], [5.69955, 9.49925, 3.7997], [3.7997, 7.5994, 7.5994], [3.7997, 9.49925, 9.49925], [5.69955, 7.5994, 9.49925], [5.69955, 9.49925, 7.5994], [7.5994, 0.0, 0.0], [7.5994, 1.89985, 1.89985], [9.49925, 0.0, 1.89985], [9.49925, 1.89985, 0.0], [7.5994, 0.0, 3.7997], [7.5994, 1.89985, 5.69955], [9.49925, 0.0, 5.69955], [9.49925, 1.89985, 3.7997], [7.5994, 0.0, 7.5994], [7.5994, 1.89985, 9.49925], [9.49925, 0.0, 9.49925], [9.49925, 1.89985, 7.5994], [7.5994, 3.7997, 0.0], [7.5994, 5.69955, 1.89985], [9.49925, 3.7997, 1.89985], [9.49925, 5.69955, 0.0], [7.5994, 3.7997, 3.7997], [7.5994, 5.69955, 5.69955], [9.49925, 3.7997, 5.69955], [9.49925, 5.69955, 3.7997], [7.5994, 3.7997, 7.5994], [7.5994, 5.69955, 9.49925], [9.49925, 3.7997, 9.49925], [9.49925, 5.69955, 7.5994], [7.5994, 7.5994, 0.0], [7.5994, 9.49925, 1.89985], [9.49925, 7.5994, 1.89985], [9.49925, 9.49925, 0.0], [7.5994, 7.5994, 3.7997], [7.5994, 9.49925, 5.69955], [9.49925, 7.5994, 5.69955], [9.49925, 9.49925, 3.7997], [7.5994, 7.5994, 7.5994], [7.5994, 9.49925, 9.49925], [9.49925, 7.5994, 9.49925], [9.49925, 9.49925, 7.5994]]}, "relaxed_by_dft_angstrom": {"symbols": ["Rh", "Rh", "Rh", "Rh", "Rh", "Rh", "Rh", "Rh", "Rh", "Rh", "Rh", "Rh", "Rh", "Rh", "Rh", "Rh", "Rh", "Rh", "Rh", "Rh", "Rh", "Rh", "Rh", "Rh", "Rh", "Rh", "Rh", "Rh", "Rh", "Rh", "Rh", "Rh", "Rh", "Rh", "Rh", "Rh", "Rh", "Rh", "Rh", "Rh", "Rh", "Rh", "Rh", "Rh", "Rh", "Rh", "Rh", "Rh", "Rh", "Rh", "Rh", "Rh", "Rh", "Rh", "Rh", "Rh", "Rh", "Rh", "Rh", "Rh", "Rh", "Rh", "Rh", "Rh", "Rh", "Rh", "Rh", "Rh", "Rh", "Rh", "Rh", "Rh", "Rh", "Rh", "Rh", "Rh", "Rh", "Rh", "Rh", "Rh", "Rh", "Rh", "Rh", "Rh", "Rh", "Rh", "Rh", "Rh", "Rh", "Rh", "Rh", "Rh", "Rh", "Rh", "Rh", "Rh", "Rh", "Rh", "Rh", "Rh", "Rh", "Rh", "Rh", "Rh", "Rh", "Rh", "Rh", "Rh"], "cell": [[11.3991, 0.0, 0.0], [0.0, 11.3991, 0.0], [0.0, 0.0, 11.3991]], "positions": [[-0.0, -0.0, -0.0], [-0.0, 1.89985, 1.89985], [1.89985, -0.0, 1.89985], [1.89985, 1.89985, -0.0], [-0.0, -0.0, 3.7997], [-0.0, 1.89985, 5.69955], [1.89985, -0.0, 5.69955], [1.89985, 1.89985, 3.7997], [-0.0, -0.0, 7.5994], [-0.0, 1.89985, 9.49925], [1.89985, -0.0, 9.49925], [1.89985, 1.89985, 7.5994], [-0.0, 3.7997, -0.0], [-0.0, 5.69955, 1.89985], [1.89985, 3.7997, 1.89985], [1.89985, 5.69955, -0.0], [-0.0, 3.7997, 3.7997], [-0.0, 5.69955, 5.69955], [1.89985, 3.7997, 5.69955], [1.89985, 5.69955, 3.7997], [-0.0, 3.7997, 7.5994], [-0.0, 5.69955, 9.49925], [1.89985, 3.7997, 9.49925], [1.89985, 5.69955, 7.5994], [-0.0, 7.5994, -0.0], [-0.0, 9.49925, 1.89985], [1.89985, 7.5994, 1.89985], [1.89985, 9.49925, -0.0], [-0.0, 7.5994, 3.7997], [-0.0, 9.49925, 5.69955], [1.89985, 7.5994, 5.69955], [1.89985, 9.49925, 3.7997], [-0.0, 7.5994, 7.5994], [-0.0, 9.49925, 9.49925], [1.89985, 7.5994, 9.49925], [1.89985, 9.49925, 7.5994], [3.7997, -0.0, -0.0], [3.7997, 1.89985, 1.89985], [5.69955, -0.0, 1.89985], [5.69955, 1.89985, -0.0], [3.7997, -0.0, 3.7997], [3.7997, 1.89985, 5.69955], [5.69955, -0.0, 5.69955], [5.69955, 1.89985, 3.7997], [3.7997, -0.0, 7.5994], [3.7997, 1.89985, 9.49925], [5.69955, -0.0, 9.49925], [5.69955, 1.89985, 7.5994], [3.7997, 3.7997, -0.0], [3.7997, 5.69955, 1.89985], [5.69955, 3.7997, 1.89985], [5.69955, 5.69955, -0.0], [3.7997, 3.7997, 3.7997], [3.7997, 5.69955, 5.69955], [5.69955, 3.7997, 5.69955], [5.69955, 5.69955, 3.7997], [3.7997, 3.7997, 7.5994], [3.7997, 5.69955, 9.49925], [5.69955, 3.7997, 9.49925], [5.69955, 5.69955, 7.5994], [3.7997, 7.5994, -0.0], [3.7997, 9.49925, 1.89985], [5.69955, 7.5994, 1.89985], [5.69955, 9.49925, -0.0], [3.7997, 7.5994, 3.7997], [3.7997, 9.49925, 5.69955], [5.69955, 7.5994, 5.69955], [5.69955, 9.49925, 3.7997], [3.7997, 7.5994, 7.5994], [3.7997, 9.49925, 9.49925], [5.69955, 7.5994, 9.49925], [5.69955, 9.49925, 7.5994], [7.5994, -0.0, -0.0], [7.5994, 1.89985, 1.89985], [9.49925, -0.0, 1.89985], [9.49925, 1.89985, -0.0], [7.5994, -0.0, 3.7997], [7.5994, 1.89985, 5.69955], [9.49925, -0.0, 5.69955], [9.49925, 1.89985, 3.7997], [7.5994, -0.0, 7.5994], [7.5994, 1.89985, 9.49925], [9.49925, -0.0, 9.49925], [9.49925, 1.89985, 7.5994], [7.5994, 3.7997, -0.0], [7.5994, 5.69955, 1.89985], [9.49925, 3.7997, 1.89985], [9.49925, 5.69955, -0.0], [7.5994, 3.7997, 3.7997], [7.5994, 5.69955, 5.69955], [9.49925, 3.7997, 5.69955], [9.49925, 5.69955, 3.7997], [7.5994, 3.7997, 7.5994], [7.5994, 5.69955, 9.49925], [9.49925, 3.7997, 9.49925], [9.49925, 5.69955, 7.5994], [7.5994, 7.5994, -0.0], [7.5994, 9.49925, 1.89985], [9.49925, 7.5994, 1.89985], [9.49925, 9.49925, -0.0], [7.5994, 7.5994, 3.7997], [7.5994, 9.49925, 5.69955], [9.49925, 7.5994, 5.69955], [9.49925, 9.49925, 3.7997], [7.5994, 7.5994, 7.5994], [7.5994, 9.49925, 9.49925], [9.49925, 7.5994, 9.49925], [9.49925, 9.49925, 7.5994]]}}, {"cell": "grain with one Ca", "site": "in place of one Rh, 12 neighbours at 2.75 Å and the next at 3.78", "energy_from_the_grain_eV": 0.0, "k_mesh": [6, 6, 6], "energy_eV": -688255.3636760311, "stress_GPa": [[-1.6435, 0.0, -0.0], [0.0, -1.6435, -0.0], [-0.0, -0.0, -1.6435]], "total_site_moment_bohr_magnetons": 0.0, "start_made_by": "relaxation in the learned potential PET-OMat", "start_angstrom": {"symbols": ["Ca", "Rh", "Rh", "Rh", "Rh", "Rh", "Rh", "Rh", "Rh", "Rh", "Rh", "Rh", "Rh", "Rh", "Rh", "Rh", "Rh", "Rh", "Rh", "Rh", "Rh", "Rh", "Rh", "Rh", "Rh", "Rh", "Rh", "Rh", "Rh", "Rh", "Rh", "Rh", "Rh", "Rh", "Rh", "Rh", "Rh", "Rh", "Rh", "Rh", "Rh", "Rh", "Rh", "Rh", "Rh", "Rh", "Rh", "Rh", "Rh", "Rh", "Rh", "Rh", "Rh", "Rh", "Rh", "Rh", "Rh", "Rh", "Rh", "Rh", "Rh", "Rh", "Rh", "Rh", "Rh", "Rh", "Rh", "Rh", "Rh", "Rh", "Rh", "Rh", "Rh", "Rh", "Rh", "Rh", "Rh", "Rh", "Rh", "Rh", "Rh", "Rh", "Rh", "Rh", "Rh", "Rh", "Rh", "Rh", "Rh", "Rh", "Rh", "Rh", "Rh", "Rh", "Rh", "Rh", "Rh", "Rh", "Rh", "Rh", "Rh", "Rh", "Rh", "Rh", "Rh", "Rh", "Rh", "Rh"], "cell": [[11.3991, 0.0, 0.0], [0.0, 11.3991, 0.0], [0.0, 0.0, 11.3991]], "positions": [[0.001141, 0.002503, 0.005775], [0.001141, 1.953968, 1.957239], [1.952606, 0.002503, 1.957239], [1.952606, 1.953968, 0.005775], [0.001141, 0.002503, 3.787396], [0.001141, 1.903032, 5.705325], [1.90167, 0.002503, 5.705325], [1.905193, 1.906555, 3.812043], [0.001141, 0.002503, 7.623254], [0.001141, 1.953968, 9.453411], [1.952606, 0.002503, 9.453411], [1.905193, 1.906555, 7.598607], [0.001141, 3.784124, 0.005775], [0.001141, 5.702053, 1.906304], [1.905193, 3.808771, 1.909827], [1.90167, 5.702053, 0.005775], [0.001141, 3.825588, 3.82886], [0.001141, 5.702053, 5.705325], [1.907591, 3.803912, 5.705325], [1.907591, 5.702053, 3.807184], [0.001141, 3.825588, 7.58179], [0.001141, 5.702053, 9.504346], [1.905193, 3.808771, 9.500823], [1.907591, 5.702053, 7.603466], [0.001141, 7.619982, 0.005775], [0.001141, 9.450139, 1.957239], [1.905193, 7.595335, 1.909827], [1.952606, 9.450139, 0.005775], [0.001141, 7.578518, 3.82886], [0.001141, 9.501074, 5.705325], [1.907591, 7.600195, 5.705325], [1.905193, 9.497551, 3.812043], [0.001141, 7.578518, 7.58179], [0.001141, 9.450139, 9.453411], [1.905193, 7.595335, 9.500823], [1.905193, 9.497551, 7.598607], [3.782762, 0.002503, 0.005775], [3.80741, 1.906555, 1.909827], [5.700691, 0.002503, 1.906304], [5.700691, 1.903032, 0.005775], [3.824226, 0.002503, 3.82886], [3.80255, 1.908953, 5.705325], [5.700691, 0.002503, 5.705325], [5.700691, 1.908953, 3.807184], [3.824226, 0.002503, 7.58179], [3.80741, 1.906555, 9.500823], [5.700691, 0.002503, 9.504346], [5.700691, 1.908953, 7.603466], [3.824226, 3.825588, 0.005775], [3.80255, 5.702053, 1.912225], [5.700691, 3.803912, 1.912225], [5.700691, 5.702053, 0.005775], [3.802642, 3.804004, 3.807276], [3.803959, 5.702053, 5.705325], [5.700691, 3.805321, 5.705325], [5.700691, 5.702053, 3.808593], [3.802642, 3.804004, 7.603374], [3.80255, 5.702053, 9.498425], [5.700691, 3.803912, 9.498425], [5.700691, 5.702053, 7.602057], [3.824226, 7.578518, 0.005775], [3.80741, 9.497551, 1.909827], [5.700691, 7.600195, 1.912225], [5.700691, 9.501074, 0.005775], [3.802642, 7.600102, 3.807276], [3.80255, 9.495153, 5.705325], [5.700691, 7.598785, 5.705325], [5.700691, 9.495153, 3.807184], [3.802642, 7.600102, 7.603374], [3.80741, 9.497551, 9.500823], [5.700691, 7.600195, 9.498425], [5.700691, 9.495153, 7.603466], [7.618621, 0.002503, 0.005775], [7.593973, 1.906555, 1.909827], [9.448777, 0.002503, 1.957239], [9.448777, 1.953968, 0.005775], [7.577157, 0.002503, 3.82886], [7.598833, 1.908953, 5.705325], [9.499712, 0.002503, 5.705325], [9.49619, 1.906555, 3.812043], [7.577157, 0.002503, 7.58179], [7.593973, 1.906555, 9.500823], [9.448777, 0.002503, 9.453411], [9.49619, 1.906555, 7.598607], [7.577157, 3.825588, 0.005775], [7.598833, 5.702053, 1.912225], [9.49619, 3.808771, 1.909827], [9.499712, 5.702053, 0.005775], [7.598741, 3.804004, 3.807276], [7.597424, 5.702053, 5.705325], [9.493792, 3.803912, 5.705325], [9.493792, 5.702053, 3.807184], [7.598741, 3.804004, 7.603374], [7.598833, 5.702053, 9.498425], [9.49619, 3.808771, 9.500823], [9.493792, 5.702053, 7.603466], [7.577157, 7.578518, 0.005775], [7.593973, 9.497551, 1.909827], [9.49619, 7.595335, 1.909827], [9.448777, 9.450139, 0.005775], [7.598741, 7.600102, 3.807276], [7.598833, 9.495153, 5.705325], [9.493792, 7.600195, 5.705325], [9.49619, 9.497551, 3.812043], [7.598741, 7.600102, 7.603374], [7.593973, 9.497551, 9.500823], [9.49619, 7.595335, 9.500823], [9.49619, 9.497551, 7.598607]]}, "relaxed_by_dft_angstrom": {"symbols": ["Ca", "Rh", "Rh", "Rh", "Rh", "Rh", "Rh", "Rh", "Rh", "Rh", "Rh", "Rh", "Rh", "Rh", "Rh", "Rh", "Rh", "Rh", "Rh", "Rh", "Rh", "Rh", "Rh", "Rh", "Rh", "Rh", "Rh", "Rh", "Rh", "Rh", "Rh", "Rh", "Rh", "Rh", "Rh", "Rh", "Rh", "Rh", "Rh", "Rh", "Rh", "Rh", "Rh", "Rh", "Rh", "Rh", "Rh", "Rh", "Rh", "Rh", "Rh", "Rh", "Rh", "Rh", "Rh", "Rh", "Rh", "Rh", "Rh", "Rh", "Rh", "Rh", "Rh", "Rh", "Rh", "Rh", "Rh", "Rh", "Rh", "Rh", "Rh", "Rh", "Rh", "Rh", "Rh", "Rh", "Rh", "Rh", "Rh", "Rh", "Rh", "Rh", "Rh", "Rh", "Rh", "Rh", "Rh", "Rh", "Rh", "Rh", "Rh", "Rh", "Rh", "Rh", "Rh", "Rh", "Rh", "Rh", "Rh", "Rh", "Rh", "Rh", "Rh", "Rh", "Rh", "Rh", "Rh", "Rh"], "cell": [[11.3991, 0.0, 0.0], [0.0, 11.3991, 0.0], [0.0, 0.0, 11.3991]], "positions": [[0.001141, 0.002503, 0.005775], [0.001141, 1.947862, 1.951134], [1.9465, 0.002503, 1.951134], [1.9465, 1.947862, 0.005775], [0.001141, 0.002503, 3.781874], [0.001141, 1.901318, 5.705325], [1.899957, 0.002503, 5.705325], [1.904305, 1.905667, 3.811242], [0.001141, 0.002503, 7.628776], [0.001141, 1.947862, 9.459516], [1.9465, 0.002503, 9.459516], [1.904305, 1.905667, 7.599408], [0.001141, 3.778602, 0.005775], [0.001141, 5.702053, 1.90459], [1.904305, 3.80797, 1.908939], [1.899957, 5.702053, 0.005775], [0.001141, 3.826698, 3.82997], [0.001141, 5.702053, 5.705325], [1.907741, 3.803032, 5.705325], [1.907741, 5.702053, 3.806304], [0.001141, 3.826698, 7.58068], [0.001141, 5.702053, 9.50606], [1.904305, 3.80797, 9.501711], [1.907741, 5.702053, 7.604346], [0.001141, 7.625504, 0.005775], [0.001141, 9.456244, 1.951134], [1.904305, 7.596136, 1.908939], [1.9465, 9.456244, 0.005775], [0.001141, 7.577408, 3.82997], [0.001141, 9.502788, 5.705325], [1.907741, 7.601074, 5.705325], [1.904305, 9.498439, 3.811242], [0.001141, 7.577408, 7.58068], [0.001141, 9.456244, 9.459516], [1.904305, 7.596136, 9.501711], [1.904305, 9.498439, 7.599408], [3.77724, 0.002503, 0.005775], [3.806608, 1.905667, 1.908939], [5.700691, 0.002503, 1.90459], [5.700691, 1.901318, 0.005775], [3.825337, 0.002503, 3.82997], [3.80167, 1.909103, 5.705325], [5.700691, 0.002503, 5.705325], [5.700691, 1.909103, 3.806304], [3.825337, 0.002503, 7.58068], [3.806608, 1.905667, 9.501711], [5.700691, 0.002503, 9.50606], [5.700691, 1.909103, 7.604346], [3.825337, 3.826698, 0.005775], [3.80167, 5.702053, 1.912375], [5.700691, 3.803032, 1.912375], [5.700691, 5.702053, 0.005775], [3.800969, 3.802331, 3.805603], [3.804255, 5.702053, 5.705325], [5.700691, 3.805616, 5.705325], [5.700691, 5.702053, 3.808888], [3.800969, 3.802331, 7.605047], [3.80167, 5.702053, 9.498275], [5.700691, 3.803032, 9.498275], [5.700691, 5.702053, 7.601762], [3.825337, 7.577408, 0.005775], [3.806608, 9.498439, 1.908939], [5.700691, 7.601074, 1.912375], [5.700691, 9.502788, 0.005775], [3.800969, 7.601775, 3.805603], [3.80167, 9.495004, 5.705325], [5.700691, 7.59849, 5.705325], [5.700691, 9.495004, 3.806304], [3.800969, 7.601775, 7.605047], [3.806608, 9.498439, 9.501711], [5.700691, 7.601074, 9.498275], [5.700691, 9.495004, 7.604346], [7.624142, 0.002503, 0.005775], [7.594775, 1.905667, 1.908939], [9.454883, 0.002503, 1.951134], [9.454883, 1.947862, 0.005775], [7.576046, 0.002503, 3.82997], [7.599713, 1.909103, 5.705325], [9.501426, 0.002503, 5.705325], [9.497078, 1.905667, 3.811242], [7.576046, 0.002503, 7.58068], [7.594775, 1.905667, 9.501711], [9.454883, 0.002503, 9.459516], [9.497078, 1.905667, 7.599408], [7.576046, 3.826698, 0.005775], [7.599713, 5.702053, 1.912375], [9.497078, 3.80797, 1.908939], [9.501426, 5.702053, 0.005775], [7.600413, 3.802331, 3.805603], [7.597128, 5.702053, 5.705325], [9.493642, 3.803032, 5.705325], [9.493642, 5.702053, 3.806304], [7.600413, 3.802331, 7.605047], [7.599713, 5.702053, 9.498275], [9.497078, 3.80797, 9.501711], [9.493642, 5.702053, 7.604346], [7.576046, 7.577408, 0.005775], [7.594775, 9.498439, 1.908939], [9.497078, 7.596136, 1.908939], [9.454883, 9.456244, 0.005775], [7.600413, 7.601775, 3.805603], [7.599713, 9.495004, 5.705325], [9.493642, 7.601074, 5.705325], [9.497078, 9.498439, 3.811242], [7.600413, 7.601775, 7.605047], [7.594775, 9.498439, 9.501711], [9.497078, 7.596136, 9.501711], [9.497078, 9.498439, 7.599408]]}}, {"cell": "clean Σ5(210) tilt boundary", "k_mesh": [4, 4, 2], "energy_eV": -564531.9694971903, "stress_GPa": [[2.7026, -0.0021, 0.0071], [-0.0021, 3.1722, 0.1587], [0.0071, 0.1587, -0.5658]], "total_site_moment_bohr_magnetons": 0.0, "start_made_by": "relaxation in the learned potential PET-OMat", "start_angstrom": {"symbols": ["Rh", "Rh", "Rh", "Rh", "Rh", "Rh", "Rh", "Rh", "Rh", "Rh", "Rh", "Rh", "Rh", "Rh", "Rh", "Rh", "Rh", "Rh", "Rh", "Rh", "Rh", "Rh", "Rh", "Rh", "Rh", "Rh", "Rh", "Rh", "Rh", "Rh", "Rh", "Rh", "Rh", "Rh", "Rh", "Rh", "Rh", "Rh", "Rh", "Rh", "Rh", "Rh", "Rh", "Rh", "Rh", "Rh", "Rh", "Rh", "Rh", "Rh", "Rh", "Rh", "Rh", "Rh", "Rh", "Rh", "Rh", "Rh", "Rh", "Rh", "Rh", "Rh", "Rh", "Rh", "Rh", "Rh", "Rh", "Rh", "Rh", "Rh", "Rh", "Rh", "Rh", "Rh", "Rh", "Rh", "Rh", "Rh", "Rh", "Rh", "Rh", "Rh", "Rh", "Rh", "Rh", "Rh", "Rh", "Rh"], "cell": [[7.5994, 0.0, 0.0], [0.0, 8.496387, -0.0], [1.89985, 0.849639, 19.427952]], "positions": [[7.596911, 0.836506, 15.005157], [1.896369, 2.531126, 16.192965], [7.596736, 4.255372, 16.850908], [7.596202, 1.684321, 17.705224], [1.896916, 3.423591, 18.623136], [9.496201, 0.852896, 19.439225], [1.896686, 1.680757, 0.827361], [3.796801, 3.420027, 1.745274], [3.796267, 0.848975, 2.59959], [1.897233, 2.573221, 3.257532], [1.896242, 8.516035, 4.44534], [1.897138, 2.530826, 13.818688], [3.796963, 4.25387, 13.189652], [7.596602, 1.695828, 12.287103], [1.897002, 3.428411, 11.379844], [1.896753, 0.853775, 10.612865], [7.596351, 2.552174, 9.725249], [1.896849, 4.250572, 8.837632], [1.896601, 1.675936, 8.070653], [3.7964, 3.408519, 7.163394], [7.59604, 0.850477, 6.260846], [1.896464, 2.573521, 5.631809], [1.897361, 5.0847, 15.005157], [3.796219, 6.77932, 16.192965], [1.897186, 8.503566, 16.850908], [1.896652, 5.932514, 17.705224], [3.796766, 7.671784, 18.623136], [3.796651, 5.10109, 19.439225], [3.796536, 5.928951, 0.827361], [5.696651, 7.668221, 1.745274], [5.696117, 5.097169, 2.59959], [3.797083, 6.821415, 3.257532], [3.796092, 4.267841, 4.44534], [3.796988, 6.77902, 13.818688], [5.696813, 8.502064, 13.189652], [1.897052, 5.944022, 12.287103], [3.796852, 7.676605, 11.379844], [3.796603, 5.101969, 10.612865], [1.896801, 6.800368, 9.725249], [3.796699, 8.498766, 8.837632], [3.796451, 5.92413, 8.070653], [5.69625, 7.656713, 7.163394], [1.89649, 5.098671, 6.260846], [3.796314, 6.821715, 5.631809], [3.797211, 0.836506, 15.005157], [5.696069, 2.531126, 16.192965], [3.797036, 4.255372, 16.850908], [3.796502, 1.684321, 17.705224], [5.696616, 3.423591, 18.623136], [5.696501, 0.852896, 19.439225], [5.696386, 1.680757, 0.827361], [7.596501, 3.420027, 1.745274], [7.595967, 0.848975, 2.59959], [5.696933, 2.573221, 3.257532], [5.695942, 8.516035, 4.44534], [5.696838, 2.530826, 13.818688], [7.596663, 4.25387, 13.189652], [3.796902, 1.695828, 12.287103], [5.696702, 3.428411, 11.379844], [5.696453, 0.853775, 10.612865], [3.796651, 2.552174, 9.725249], [5.696549, 4.250572, 8.837632], [5.696301, 1.675936, 8.070653], [7.5961, 3.408519, 7.163394], [3.79634, 0.850477, 6.260846], [5.696164, 2.573521, 5.631809], [5.697061, 5.0847, 15.005157], [7.595919, 6.77932, 16.192965], [5.696886, 8.503566, 16.850908], [5.696352, 5.932514, 17.705224], [7.596466, 7.671784, 18.623136], [7.596351, 5.10109, 19.439225], [7.596236, 5.928951, 0.827361], [1.896951, 7.668221, 1.745274], [1.896417, 5.097169, 2.59959], [7.596783, 6.821415, 3.257532], [7.595792, 4.267841, 4.44534], [7.596688, 6.77902, 13.818688], [1.897113, 8.502064, 13.189652], [5.696752, 5.944022, 12.287103], [7.596552, 7.676605, 11.379844], [7.596303, 5.101969, 10.612865], [5.696501, 6.800368, 9.725249], [7.596399, 8.498766, 8.837632], [7.596151, 5.92413, 8.070653], [1.89655, 7.656713, 7.163394], [5.69619, 5.098671, 6.260846], [7.596014, 6.821715, 5.631809]]}, "relaxed_by_dft_angstrom": {"symbols": ["Rh", "Rh", "Rh", "Rh", "Rh", "Rh", "Rh", "Rh", "Rh", "Rh", "Rh", "Rh", "Rh", "Rh", "Rh", "Rh", "Rh", "Rh", "Rh", "Rh", "Rh", "Rh", "Rh", "Rh", "Rh", "Rh", "Rh", "Rh", "Rh", "Rh", "Rh", "Rh", "Rh", "Rh", "Rh", "Rh", "Rh", "Rh", "Rh", "Rh", "Rh", "Rh", "Rh", "Rh", "Rh", "Rh", "Rh", "Rh", "Rh", "Rh", "Rh", "Rh", "Rh", "Rh", "Rh", "Rh", "Rh", "Rh", "Rh", "Rh", "Rh", "Rh", "Rh", "Rh", "Rh", "Rh", "Rh", "Rh", "Rh", "Rh", "Rh", "Rh", "Rh", "Rh", "Rh", "Rh", "Rh", "Rh", "Rh", "Rh", "Rh", "Rh", "Rh", "Rh", "Rh", "Rh", "Rh", "Rh"], "cell": [[7.5994, 0.0, 0.0], [0.0, 8.496387, 0.0], [1.89985, 0.849639, 19.427952]], "positions": [[7.595962, 0.841296, 15.005958], [1.896758, 2.525566, 16.189626], [7.596158, 4.248913, 16.848943], [7.596286, 1.689015, 17.716174], [1.896842, 3.413995, 18.619415], [9.496201, 0.852897, 19.439225], [1.896761, 1.690352, 0.831082], [3.796716, 3.415333, 1.734323], [3.796845, 0.855435, 2.601555], [1.896845, 2.578782, 3.260871], [1.89719, 8.511245, 4.444539], [1.896626, 2.529513, 13.820144], [3.796508, 4.249525, 13.188499], [7.596105, 1.703137, 12.272318], [1.896562, 3.425291, 11.381947], [1.896592, 0.853884, 10.609467], [7.596351, 2.552174, 9.725249], [1.89701, 4.250464, 8.84103], [1.89704, 1.679057, 8.068551], [3.796898, 3.40121, 7.178179], [7.596494, 0.854823, 6.261998], [1.896976, 2.574835, 5.630353], [1.896412, 5.08949, 15.005958], [3.796608, 6.773759, 16.189626], [1.896608, 8.497106, 16.848943], [1.896736, 5.937208, 17.716174], [3.796692, 7.662189, 18.619415], [3.796651, 5.10109, 19.439225], [3.796611, 5.938546, 0.831082], [5.696566, 7.663527, 1.734323], [5.696695, 5.103628, 2.601555], [3.796695, 6.826975, 3.260871], [3.79704, 4.263051, 4.444539], [3.796476, 6.777706, 13.820144], [5.696358, 8.497718, 13.188499], [1.896555, 5.951331, 12.272318], [3.796412, 7.673484, 11.381947], [3.796442, 5.102077, 10.609467], [1.896801, 6.800367, 9.725249], [3.79686, 8.498657, 8.84103], [3.79689, 5.92725, 8.068551], [5.696748, 7.649404, 7.178179], [1.896944, 5.103017, 6.261998], [3.796826, 6.823028, 5.630353], [3.796262, 0.841296, 15.005958], [5.696458, 2.525566, 16.189626], [3.796458, 4.248913, 16.848943], [3.796586, 1.689015, 17.716174], [5.696542, 3.413995, 18.619415], [5.696501, 0.852897, 19.439225], [5.696461, 1.690352, 0.831082], [7.596416, 3.415333, 1.734323], [7.596545, 0.855435, 2.601555], [5.696545, 2.578782, 3.260871], [5.69689, 8.511245, 4.444539], [5.696326, 2.529513, 13.820144], [7.596208, 4.249525, 13.188499], [3.796405, 1.703137, 12.272318], [5.696262, 3.425291, 11.381947], [5.696292, 0.853884, 10.609467], [3.796651, 2.552174, 9.725249], [5.69671, 4.250464, 8.84103], [5.69674, 1.679057, 8.068551], [7.596598, 3.40121, 7.178179], [3.796794, 0.854823, 6.261998], [5.696676, 2.574835, 5.630353], [5.696112, 5.08949, 15.005958], [7.596308, 6.773759, 16.189626], [5.696308, 8.497106, 16.848943], [5.696436, 5.937208, 17.716174], [7.596392, 7.662189, 18.619415], [7.596351, 5.10109, 19.439225], [7.596311, 5.938546, 0.831082], [1.896866, 7.663527, 1.734323], [1.896995, 5.103628, 2.601555], [7.596395, 6.826975, 3.260871], [7.59674, 4.263051, 4.444539], [7.596176, 6.777706, 13.820144], [1.896658, 8.497718, 13.188499], [5.696255, 5.951331, 12.272318], [7.596112, 7.673484, 11.381947], [7.596142, 5.102077, 10.609467], [5.696501, 6.800367, 9.725249], [7.59656, 8.498657, 8.84103], [7.59659, 5.92725, 8.068551], [1.897048, 7.649404, 7.178179], [5.696644, 5.103017, 6.261998], [7.596526, 6.823028, 5.630353]]}}, {"cell": "Σ5(210) tilt boundary with one Ca", "site": "in place of one Rh, 0.0 Å from site 2, 12 neighbours at 2.87–2.90 Å and the next at 3.80", "energy_from_the_grain_eV": -1.516, "k_mesh": [4, 4, 2], "energy_eV": -559939.4996300634, "stress_GPa": [[1.01, -0.0032, 0.0089], [-0.0032, 1.5252, 0.1042], [0.0089, 0.1042, -2.8702]], "total_site_moment_bohr_magnetons": 0.0, "start_made_by": "relaxation in the learned potential PET-OMat", "start_angstrom": {"symbols": ["Rh", "Rh", "Rh", "Rh", "Rh", "Rh", "Rh", "Rh", "Rh", "Rh", "Rh", "Rh", "Rh", "Rh", "Rh", "Rh", "Rh", "Rh", "Rh", "Rh", "Rh", "Rh", "Ca", "Rh", "Rh", "Rh", "Rh", "Rh", "Rh", "Rh", "Rh", "Rh", "Rh", "Rh", "Rh", "Rh", "Rh", "Rh", "Rh", "Rh", "Rh", "Rh", "Rh", "Rh", "Rh", "Rh", "Rh", "Rh", "Rh", "Rh", "Rh", "Rh", "Rh", "Rh", "Rh", "Rh", "Rh", "Rh", "Rh", "Rh", "Rh", "Rh", "Rh", "Rh", "Rh", "Rh", "Rh", "Rh", "Rh", "Rh", "Rh", "Rh", "Rh", "Rh", "Rh", "Rh", "Rh", "Rh", "Rh", "Rh", "Rh", "Rh", "Rh", "Rh", "Rh", "Rh", "Rh", "Rh"], "cell": [[7.5994, 0.0, 0.0], [0.0, 8.496387, 0.0], [1.89985, 0.849639, 19.427952]], "positions": [[7.586175, 0.853162, 15.012334], [1.897832, 2.463486, 16.209803], [7.55993, 4.2328, 16.971283], [7.596853, 1.679096, 17.735731], [1.898157, 3.422279, 18.61815], [9.497935, 0.854594, 19.46], [1.895493, 1.693711, 0.850086], [3.798092, 3.425396, 1.77279], [3.798031, 0.865281, 2.634027], [1.892539, 2.580917, 3.274083], [1.897097, 8.517055, 4.458079], [1.895662, 2.465078, 13.805904], [3.838013, 4.230764, 13.076425], [7.592035, 1.689645, 12.2653], [1.895489, 3.433646, 11.397256], [1.895335, 0.855721, 10.601575], [7.596284, 2.554445, 9.717501], [1.895873, 4.252609, 8.836235], [1.895728, 1.684942, 8.065364], [3.793685, 3.405526, 7.173752], [7.592485, 0.862317, 6.258292], [1.895484, 2.578964, 5.635977], [1.895537, 5.097229, 15.012666], [3.87522, 6.80521, 16.206879], [1.897913, 8.442585, 16.869176], [1.898002, 5.972971, 17.769956], [3.796735, 7.662398, 18.654909], [3.793785, 5.110073, 19.487443], [3.798029, 5.942528, 0.86306], [5.697766, 7.67318, 1.761093], [5.697615, 5.110879, 2.638798], [3.798673, 6.83646, 3.275236], [3.795197, 4.264694, 4.460726], [3.872347, 6.802558, 13.80982], [5.695587, 8.532573, 13.137971], [1.895852, 5.986377, 12.228419], [3.792427, 7.673331, 11.35789], [3.788922, 5.108686, 10.575575], [1.89552, 6.818139, 9.685303], [3.796738, 8.506717, 8.82627], [3.795878, 5.93129, 8.052083], [5.696312, 7.654725, 7.170539], [1.895717, 5.108832, 6.260137], [3.794618, 6.830363, 5.631371], [3.804859, 0.851158, 15.01227], [5.697552, 2.53994, 16.202212], [3.834692, 4.232414, 16.970557], [3.79927, 1.679326, 17.736214], [5.697852, 3.394737, 18.682659], [5.697921, 0.85616, 19.487312], [5.700479, 1.693633, 0.849383], [7.598201, 3.417656, 1.752113], [7.598423, 0.86343, 2.617374], [5.703983, 2.580283, 3.272827], [5.696416, 8.517393, 4.451982], [5.694897, 2.540483, 13.820609], [7.551946, 4.231001, 13.077249], [3.79909, 1.6894, 12.264838], [5.694959, 3.404708, 11.329709], [5.695258, 0.852569, 10.57683], [3.793767, 2.554304, 9.717599], [5.695335, 4.257085, 8.820212], [5.695335, 1.68363, 8.054456], [7.598123, 3.405688, 7.174195], [3.798783, 0.862504, 6.258539], [5.695465, 2.584868, 5.632726], [5.69456, 5.082741, 15.012998], [7.520186, 6.805688, 16.205738], [5.6975, 8.532802, 16.916174], [5.698118, 5.935781, 17.773658], [7.59934, 7.661974, 18.654276], [7.602325, 5.110095, 19.487789], [7.597562, 5.954674, 0.880227], [1.898791, 7.672789, 1.761527], [1.89906, 5.111218, 2.638307], [7.597493, 6.83841, 3.275044], [7.597925, 4.262986, 4.45755], [7.517644, 6.802301, 13.809809], [1.895474, 8.439564, 13.185588], [5.695401, 5.949445, 12.222407], [7.597638, 7.673012, 11.358045], [7.60116, 5.108484, 10.575901], [5.694891, 6.804083, 9.70464], [7.59424, 8.506554, 8.826426], [7.594815, 5.930573, 8.053568], [1.895832, 7.657494, 7.172464], [5.696032, 5.110844, 6.256869], [7.59621, 6.83033, 5.630856]]}, "relaxed_by_dft_angstrom": {"symbols": ["Rh", "Rh", "Rh", "Rh", "Rh", "Rh", "Rh", "Rh", "Rh", "Rh", "Rh", "Rh", "Rh", "Rh", "Rh", "Rh", "Rh", "Rh", "Rh", "Rh", "Rh", "Rh", "Ca", "Rh", "Rh", "Rh", "Rh", "Rh", "Rh", "Rh", "Rh", "Rh", "Rh", "Rh", "Rh", "Rh", "Rh", "Rh", "Rh", "Rh", "Rh", "Rh", "Rh", "Rh", "Rh", "Rh", "Rh", "Rh", "Rh", "Rh", "Rh", "Rh", "Rh", "Rh", "Rh", "Rh", "Rh", "Rh", "Rh", "Rh", "Rh", "Rh", "Rh", "Rh", "Rh", "Rh", "Rh", "Rh", "Rh", "Rh", "Rh", "Rh", "Rh", "Rh", "Rh", "Rh", "Rh", "Rh", "Rh", "Rh", "Rh", "Rh", "Rh", "Rh", "Rh", "Rh", "Rh", "Rh"], "cell": [[7.5994, 0.0, 0.0], [0.0, 8.496387, 0.0], [1.89985, 0.849639, 19.427952]], "positions": [[7.59127, 0.842773, 15.010837], [1.897195, 2.466778, 16.207978], [7.55881, 4.23304, 16.973673], [7.594691, 1.680871, 17.732374], [1.897451, 3.428279, 18.61713], [9.497003, 0.853451, 19.463179], [1.891445, 1.690966, 0.848495], [3.797744, 3.426347, 1.772653], [3.797109, 0.864672, 2.63479], [1.892567, 2.580128, 3.27329], [1.897566, 8.519216, 4.458427], [1.896363, 2.462485, 13.80772], [3.839492, 4.23007, 13.07737], [7.59028, 1.690791, 12.267108], [1.896203, 3.43813, 11.398297], [1.895689, 0.853186, 10.600111], [7.600685, 2.553, 9.719118], [1.896761, 4.252908, 8.834603], [1.896572, 1.684378, 8.063767], [3.792068, 3.406222, 7.174081], [7.591432, 0.863544, 6.255321], [1.896377, 2.579372, 5.635496], [1.896813, 5.089184, 15.010268], [3.870323, 6.807367, 16.211633], [1.897198, 8.440491, 16.867033], [1.897137, 5.968834, 17.750737], [3.795016, 7.666408, 18.656206], [3.791898, 5.11012, 19.487768], [3.797769, 5.940683, 0.859251], [5.69727, 7.672724, 1.761217], [5.696885, 5.110433, 2.640833], [3.79769, 6.835027, 3.275279], [3.794645, 4.264891, 4.459751], [3.871546, 6.808604, 13.811213], [5.695938, 8.537968, 13.142876], [1.89627, 5.979403, 12.250656], [3.792625, 7.674481, 11.356898], [3.789324, 5.108973, 10.57728], [1.89646, 6.81375, 9.684163], [3.797031, 8.505753, 8.825256], [3.797851, 5.931557, 8.051555], [5.696382, 7.656282, 7.169387], [1.896601, 5.108873, 6.255663], [3.794977, 6.832949, 5.631578], [3.801216, 0.843277, 15.0106], [5.697038, 2.542658, 16.201113], [3.835087, 4.233346, 16.973765], [3.799325, 1.681011, 17.732658], [5.697038, 3.399074, 18.686628], [5.696976, 0.855056, 19.484156], [5.70288, 1.690991, 0.847345], [7.596644, 3.41595, 1.753411], [7.597378, 0.861255, 2.620248], [5.702711, 2.57639, 3.273163], [5.696129, 8.517984, 4.454575], [5.695293, 2.543257, 13.822022], [7.552284, 4.230108, 13.077697], [3.801342, 1.690333, 12.267241], [5.695719, 3.405478, 11.32433], [5.695858, 0.851539, 10.577722], [3.790919, 2.552737, 9.719726], [5.695471, 4.258405, 8.817934], [5.695768, 1.682562, 8.054747], [7.600018, 3.407068, 7.174198], [3.800978, 0.86289, 6.255656], [5.695779, 2.588908, 5.633708], [5.696354, 5.094495, 15.00915], [7.524203, 6.807975, 16.211533], [5.697019, 8.537471, 16.908356], [5.697137, 5.93163, 17.770486], [7.599106, 7.666582, 18.656644], [7.602448, 5.110348, 19.487971], [7.596456, 5.950345, 0.880862], [1.897641, 7.672291, 1.761156], [1.897902, 5.111181, 2.636889], [7.597315, 6.835133, 3.277209], [7.598575, 4.264038, 4.458731], [7.520037, 6.808074, 13.811066], [1.896037, 8.43502, 13.182438], [5.695486, 5.942662, 12.231452], [7.598803, 7.674608, 11.357241], [7.60209, 5.109038, 10.577333], [5.69562, 6.801187, 9.709726], [7.59503, 8.505702, 8.825493], [7.59414, 5.929577, 8.054384], [1.895687, 7.659446, 7.169362], [5.695687, 5.110971, 6.252316], [7.59635, 6.834031, 5.632231]]}}, {"cell": "Σ5(210) tilt boundary with one Ca", "site": "in place of one Rh, 0.5 Å from site 3, 15 neighbours at 2.71–3.42 Å and the next at 3.77", "energy_from_the_grain_eV": -1.418, "k_mesh": [4, 4, 2], "energy_eV": -559939.4480459563, "stress_GPa": [[0.915, -0.004, 0.0021], [-0.004, 0.8268, -0.4506], [0.0021, -0.4506, -1.4306]], "total_site_moment_bohr_magnetons": 0.0, "start_made_by": "relaxation in the learned potential PET-OMat", "start_angstrom": {"symbols": ["Rh", "Rh", "Rh", "Rh", "Rh", "Rh", "Rh", "Rh", "Rh", "Rh", "Rh", "Rh", "Rh", "Rh", "Rh", "Rh", "Rh", "Rh", "Rh", "Rh", "Rh", "Rh", "Rh", "Rh", "Rh", "Rh", "Rh", "Rh", "Rh", "Rh", "Rh", "Rh", "Rh", "Rh", "Rh", "Rh", "Rh", "Rh", "Rh", "Rh", "Rh", "Rh", "Rh", "Rh", "Rh", "Rh", "Rh", "Rh", "Rh", "Rh", "Rh", "Rh", "Rh", "Rh", "Rh", "Rh", "Ca", "Rh", "Rh", "Rh", "Rh", "Rh", "Rh", "Rh", "Rh", "Rh", "Rh", "Rh", "Rh", "Rh", "Rh", "Rh", "Rh", "Rh", "Rh", "Rh", "Rh", "Rh", "Rh", "Rh", "Rh", "Rh", "Rh", "Rh", "Rh", "Rh", "Rh", "Rh"], "cell": [[7.5994, 0.0, 0.0], [0.0, 8.496387, 0.0], [1.89985, 0.849639, 19.427952]], "positions": [[7.59549, 0.912185, 14.992727], [1.886323, 2.712516, 16.144878], [7.596237, 4.375765, 16.878319], [7.596758, 1.829106, 17.712474], [1.891076, 3.532263, 18.634153], [9.494409, 0.980949, 19.437545], [1.897504, 1.812046, 0.837406], [3.797894, 3.529301, 1.747987], [3.798247, 0.963286, 2.611468], [1.897652, 2.697837, 3.256824], [1.897337, 8.527085, 4.427355], [2.03952, 2.294937, 13.807219], [3.796687, 4.162863, 13.200742], [7.596419, 1.565082, 12.265777], [1.894385, 3.304902, 11.3945], [1.880606, 0.728394, 10.575898], [7.595794, 2.453605, 9.737816], [1.895117, 4.147864, 8.842884], [1.897437, 1.584858, 8.063041], [3.796524, 3.316722, 7.163911], [7.595373, 0.775319, 6.260057], [1.893431, 2.478495, 5.618601], [2.039067, 5.296402, 15.143881], [3.796686, 6.937084, 16.232383], [1.892062, 8.633301, 16.860416], [1.889294, 6.0666, 17.759203], [3.797336, 7.798677, 18.650058], [3.797433, 5.22462, 19.466623], [3.795564, 6.063308, 0.855799], [5.698211, 7.777158, 1.734914], [5.698431, 5.211866, 2.623069], [3.798085, 6.960169, 3.261856], [3.795852, 4.270506, 4.425001], [3.79638, 6.687231, 13.792708], [5.674557, 8.37596, 13.135443], [1.879959, 5.860439, 12.260908], [3.795542, 7.558246, 11.348513], [3.796454, 4.98457, 10.618184], [1.894069, 6.685176, 9.704576], [3.796267, 8.394067, 8.819562], [3.796251, 5.824644, 8.067775], [5.693285, 7.560521, 7.162692], [1.898895, 5.021517, 6.257343], [3.795825, 6.7184, 5.617357], [3.795223, 0.734844, 15.006357], [5.706108, 2.71271, 16.143944], [3.796579, 4.354534, 16.925244], [3.796949, 1.816186, 17.710051], [5.703483, 3.532228, 18.633646], [5.699625, 0.98114, 19.437757], [5.696982, 1.809096, 0.843038], [7.597307, 3.529495, 1.748121], [7.597444, 0.963118, 2.611475], [5.697471, 2.699682, 3.258264], [5.696281, 8.526391, 4.423133], [5.5538, 2.293007, 13.806476], [7.594764, 4.064603, 13.70024], [3.796267, 1.585739, 12.154896], [5.696596, 3.304253, 11.393556], [5.711487, 0.728297, 10.575537], [3.795852, 2.450269, 9.686337], [5.697686, 4.147972, 8.842594], [5.694946, 1.584902, 8.063065], [7.596214, 3.312882, 7.178002], [3.796494, 0.775754, 6.253332], [5.69826, 2.477637, 5.618712], [5.552058, 5.297643, 15.143958], [7.596687, 6.888445, 16.188478], [5.701346, 8.633391, 16.860988], [5.705071, 6.066707, 17.759261], [7.596637, 7.793116, 18.627606], [7.596845, 5.232469, 19.470951], [7.59847, 6.062399, 0.855041], [1.89731, 7.782596, 1.745031], [1.897335, 5.211737, 2.622047], [7.596582, 6.96113, 3.264245], [7.597202, 4.265666, 4.432236], [7.596035, 6.827988, 13.821181], [1.918051, 8.376944, 13.136723], [5.712616, 5.860448, 12.260491], [7.595468, 7.523181, 11.346761], [7.595677, 4.977123, 10.619413], [5.698107, 6.685246, 9.7048], [7.595918, 8.393043, 8.811573], [7.59587, 5.827435, 8.051748], [1.899695, 7.560851, 7.162617], [5.69338, 5.021376, 6.257059], [7.59551, 6.717938, 5.621202]]}, "relaxed_by_dft_angstrom": {"symbols": ["Rh", "Rh", "Rh", "Rh", "Rh", "Rh", "Rh", "Rh", "Rh", "Rh", "Rh", "Rh", "Rh", "Rh", "Rh", "Rh", "Rh", "Rh", "Rh", "Rh", "Rh", "Rh", "Rh", "Rh", "Rh", "Rh", "Rh", "Rh", "Rh", "Rh", "Rh", "Rh", "Rh", "Rh", "Rh", "Rh", "Rh", "Rh", "Rh", "Rh", "Rh", "Rh", "Rh", "Rh", "Rh", "Rh", "Rh", "Rh", "Rh", "Rh", "Rh", "Rh", "Rh", "Rh", "Rh", "Rh", "Ca", "Rh", "Rh", "Rh", "Rh", "Rh", "Rh", "Rh", "Rh", "Rh", "Rh", "Rh", "Rh", "Rh", "Rh", "Rh", "Rh", "Rh", "Rh", "Rh", "Rh", "Rh", "Rh", "Rh", "Rh", "Rh", "Rh", "Rh", "Rh", "Rh", "Rh", "Rh"], "cell": [[7.5994, 0.0, 0.0], [0.0, 8.496387, 0.0], [1.89985, 0.849639, 19.427952]], "positions": [[7.596485, 0.905639, 14.996823], [1.887108, 2.721773, 16.140295], [7.596528, 4.3863, 16.88487], [7.596446, 1.840414, 17.710676], [1.894314, 3.543453, 18.629417], [9.493848, 0.986536, 19.435346], [1.897012, 1.817448, 0.8354], [3.796382, 3.538468, 1.749568], [3.798309, 0.971489, 2.607953], [1.896552, 2.706661, 3.256508], [1.897555, 8.535304, 4.420642], [2.031193, 2.284639, 13.805141], [3.796007, 4.161171, 13.204594], [7.595787, 1.558364, 12.266594], [1.891001, 3.297565, 11.396088], [1.881476, 0.721428, 10.581681], [7.595941, 2.448342, 9.739295], [1.895462, 4.137834, 8.848244], [1.89644, 1.572826, 8.064546], [3.796483, 3.312746, 7.163547], [7.595791, 0.764662, 6.258344], [1.894437, 2.467521, 5.617025], [2.029032, 5.305597, 15.145727], [3.797286, 6.946572, 16.231216], [1.884439, 8.64154, 16.857832], [1.894004, 6.0765, 17.754898], [3.797346, 7.811196, 18.645157], [3.797581, 5.23082, 19.463438], [3.794317, 6.070068, 0.856246], [5.697677, 7.788208, 1.739666], [5.697691, 5.220545, 2.626414], [3.796696, 6.970779, 3.262873], [3.795604, 4.272028, 4.420051], [3.795839, 6.686213, 13.792513], [5.672995, 8.37044, 13.14409], [1.881346, 5.850515, 12.270788], [3.796089, 7.559445, 11.348198], [3.79587, 4.979468, 10.626086], [1.894218, 6.676833, 9.704343], [3.796383, 8.38169, 8.816012], [3.796538, 5.810679, 8.077822], [5.693058, 7.553313, 7.159395], [1.898939, 5.012107, 6.255417], [3.796315, 6.702651, 5.614558], [3.796218, 0.74456, 15.017337], [5.706992, 2.721443, 16.140476], [3.79728, 4.363611, 16.909766], [3.797131, 1.822531, 17.695787], [5.699776, 3.543267, 18.629492], [5.699621, 0.98675, 19.435947], [5.697109, 1.818837, 0.837652], [7.59737, 3.539795, 1.74804], [7.595872, 0.97285, 2.607141], [5.697679, 2.71129, 3.257204], [5.696152, 8.537176, 4.416127], [5.56118, 2.285158, 13.805505], [7.596336, 4.068725, 13.702461], [3.796241, 1.57782, 12.168923], [5.700994, 3.297778, 11.395546], [5.710725, 0.721406, 10.581809], [3.796177, 2.439742, 9.6828], [5.697246, 4.137939, 8.847374], [5.69637, 1.573108, 8.0652], [7.596206, 3.306391, 7.178588], [3.796939, 0.765044, 6.246374], [5.698377, 2.466038, 5.616835], [5.563327, 5.30488, 15.143735], [7.596988, 6.892769, 16.19318], [5.709598, 8.641086, 16.857824], [5.699762, 6.076049, 17.753987], [7.596368, 7.803578, 18.629545], [7.596001, 5.241378, 19.472061], [7.59916, 6.068532, 0.85395], [1.896422, 7.793454, 1.744702], [1.896686, 5.220192, 2.625208], [7.597105, 6.973455, 3.264843], [7.598226, 4.269214, 4.426505], [7.595247, 6.82131, 13.821941], [1.918977, 8.370097, 13.144188], [5.710561, 5.850508, 12.270574], [7.595718, 7.509118, 11.349897], [7.59596, 4.968693, 10.626282], [5.698116, 6.6766, 9.704759], [7.596041, 8.380923, 8.813392], [7.595776, 5.816588, 8.048049], [1.899461, 7.553259, 7.15974], [5.694057, 5.012127, 6.253946], [7.596043, 6.704595, 5.617002]]}}, {"cell": "Σ5(210) tilt boundary with one Ca", "site": "in place of one Rh, 0.6 Å from site 3, 15 neighbours at 2.70–3.42 Å and the next at 3.78", "energy_from_the_grain_eV": -1.328, "k_mesh": [4, 4, 2], "energy_eV": -559939.3579625551, "stress_GPa": [[0.941, -0.0013, 0.0024], [-0.0013, 0.82, 0.6997], [0.0024, 0.6997, -1.4349]], "total_site_moment_bohr_magnetons": 0.0, "start_made_by": "relaxation in the learned potential PET-OMat", "start_angstrom": {"symbols": ["Rh", "Rh", "Rh", "Rh", "Rh", "Rh", "Rh", "Rh", "Rh", "Rh", "Rh", "Rh", "Rh", "Rh", "Rh", "Rh", "Rh", "Rh", "Rh", "Rh", "Rh", "Rh", "Rh", "Rh", "Rh", "Rh", "Rh", "Rh", "Rh", "Rh", "Rh", "Rh", "Rh", "Rh", "Rh", "Rh", "Rh", "Rh", "Rh", "Rh", "Rh", "Rh", "Rh", "Rh", "Rh", "Rh", "Rh", "Rh", "Rh", "Rh", "Rh", "Rh", "Ca", "Rh", "Rh", "Rh", "Rh", "Rh", "Rh", "Rh", "Rh", "Rh", "Rh", "Rh", "Rh", "Rh", "Rh", "Rh", "Rh", "Rh", "Rh", "Rh", "Rh", "Rh", "Rh", "Rh", "Rh", "Rh", "Rh", "Rh", "Rh", "Rh", "Rh", "Rh", "Rh", "Rh", "Rh", "Rh"], "cell": [[7.5994, 0.0, 0.0], [0.0, 8.496387, 0.0], [1.89985, 0.849639, 19.427952]], "positions": [[7.592624, 0.868624, 14.983123], [1.89653, 2.662735, 16.182217], [7.591883, 4.36162, 16.83841], [7.59953, 1.81409, 17.720853], [1.896855, 3.536782, 18.637956], [9.496493, 0.992246, 19.44073], [1.894565, 1.832568, 0.841826], [3.797528, 3.564661, 1.620149], [3.795723, 0.970042, 2.606557], [2.037681, 2.844898, 3.249271], [2.031623, 8.313667, 4.587868], [1.896682, 2.433657, 13.819065], [3.795792, 4.169853, 13.201644], [7.597333, 1.617278, 12.276974], [1.896206, 3.326972, 11.393621], [1.896502, 0.753106, 10.621873], [7.596216, 2.453696, 9.73245], [1.894173, 4.139332, 8.845622], [1.89164, 1.578248, 8.082447], [3.796569, 3.298025, 7.169518], [7.595516, 0.748101, 6.291637], [1.885873, 2.407139, 5.583555], [1.894583, 5.104232, 14.984008], [3.800048, 6.91762, 16.16801], [1.89687, 8.615897, 16.817348], [1.896709, 6.059485, 17.678558], [3.791773, 7.806456, 18.604244], [3.783977, 5.246894, 19.395719], [3.796754, 6.078388, 0.791489], [5.718887, 7.787435, 1.733819], [5.673541, 5.252601, 2.53809], [3.796519, 6.945049, 3.231224], [3.797503, 4.393478, 4.435573], [3.798824, 6.676605, 13.816056], [5.695743, 8.421042, 13.196304], [1.897468, 5.860216, 12.283039], [3.795671, 7.576387, 11.399347], [3.795465, 4.997282, 10.620501], [1.898027, 6.69561, 9.744002], [3.796654, 8.393392, 8.871605], [3.796278, 5.81047, 8.099324], [5.704065, 7.542943, 7.215214], [1.891518, 4.98903, 6.274743], [3.796963, 6.678562, 5.671693], [3.798611, 0.868739, 14.982929], [5.696399, 2.642902, 16.169092], [3.800752, 4.361456, 16.838071], [3.793908, 1.814565, 17.721052], [5.696889, 3.547739, 18.58107], [5.697045, 0.992823, 19.443004], [5.698377, 1.832368, 0.840978], [7.597002, 3.57653, 1.729709], [7.597871, 1.070031, 3.14038], [5.555843, 2.842394, 3.249041], [5.560175, 8.318602, 4.585212], [5.696926, 2.435451, 13.809086], [7.597337, 4.171035, 13.195062], [3.795801, 1.619, 12.275783], [5.695594, 3.328041, 11.388822], [5.696149, 0.753649, 10.620495], [3.795923, 2.452149, 9.727981], [5.698955, 4.139511, 8.844537], [5.701837, 1.57809, 8.081975], [7.597021, 3.284322, 7.170675], [3.796676, 0.775362, 6.334621], [5.706834, 2.40938, 5.584271], [5.696843, 5.100923, 14.978851], [7.592483, 6.91802, 16.167135], [5.696251, 8.615303, 16.849482], [5.696797, 6.06354, 17.690634], [7.602016, 7.806051, 18.604564], [7.609997, 5.247123, 19.395652], [7.596483, 6.108355, 0.795321], [1.874116, 7.787831, 1.733566], [1.921312, 5.253434, 2.537169], [7.596139, 6.794341, 3.262764], [7.595726, 4.216084, 4.434756], [7.594344, 6.676094, 13.813751], [1.897641, 8.420707, 13.200115], [5.6959, 5.859171, 12.280324], [7.595968, 7.575661, 11.399708], [7.59659, 5.000172, 10.610709], [5.694388, 6.695548, 9.744052], [7.596361, 8.386052, 8.876766], [7.596219, 5.814105, 8.078471], [1.890368, 7.543103, 7.21522], [5.701965, 4.989736, 6.275126], [7.596226, 6.725521, 5.631752]]}, "relaxed_by_dft_angstrom": {"symbols": ["Rh", "Rh", "Rh", "Rh", "Rh", "Rh", "Rh", "Rh", "Rh", "Rh", "Rh", "Rh", "Rh", "Rh", "Rh", "Rh", "Rh", "Rh", "Rh", "Rh", "Rh", "Rh", "Rh", "Rh", "Rh", "Rh", "Rh", "Rh", "Rh", "Rh", "Rh", "Rh", "Rh", "Rh", "Rh", "Rh", "Rh", "Rh", "Rh", "Rh", "Rh", "Rh", "Rh", "Rh", "Rh", "Rh", "Rh", "Rh", "Rh", "Rh", "Rh", "Rh", "Ca", "Rh", "Rh", "Rh", "Rh", "Rh", "Rh", "Rh", "Rh", "Rh", "Rh", "Rh", "Rh", "Rh", "Rh", "Rh", "Rh", "Rh", "Rh", "Rh", "Rh", "Rh", "Rh", "Rh", "Rh", "Rh", "Rh", "Rh", "Rh", "Rh", "Rh", "Rh", "Rh", "Rh", "Rh", "Rh"], "cell": [[7.5994, 0.0, 0.0], [0.0, 8.496387, 0.0], [1.89985, 0.849639, 19.427952]], "positions": [[7.593135, 0.875383, 14.981419], [1.896178, 2.672901, 16.181393], [7.59203, 4.369801, 16.841158], [7.602785, 1.81928, 17.724326], [1.896943, 3.545823, 18.641512], [9.496466, 1.000803, 19.447496], [1.895277, 1.837348, 0.840705], [3.796683, 3.572817, 1.631635], [3.797306, 0.970516, 2.605029], [2.03004, 2.847404, 3.247714], [2.022543, 8.319017, 4.581757], [1.895938, 2.423998, 13.81719], [3.793627, 4.160756, 13.198377], [7.595439, 1.608886, 12.279888], [1.895373, 3.319744, 11.391284], [1.896955, 0.745955, 10.626288], [7.596616, 2.44546, 9.72554], [1.895075, 4.134539, 8.844497], [1.89516, 1.570107, 8.081969], [3.796418, 3.296987, 7.152573], [7.596211, 0.7434, 6.291896], [1.886155, 2.406218, 5.581694], [1.895067, 5.104212, 14.983516], [3.800078, 6.931873, 16.163012], [1.896589, 8.622167, 16.809348], [1.896795, 6.071636, 17.682366], [3.789944, 7.815299, 18.605763], [3.783282, 5.254069, 19.399986], [3.796318, 6.077671, 0.78895], [5.717191, 7.799301, 1.744757], [5.670852, 5.255241, 2.544886], [3.796781, 6.943048, 3.230371], [3.796664, 4.391364, 4.445647], [3.800835, 6.662506, 13.815848], [5.694385, 8.413322, 13.202506], [1.896543, 5.853489, 12.286018], [3.796339, 7.569549, 11.400056], [3.79497, 4.989738, 10.620444], [1.898509, 6.692613, 9.739922], [3.796865, 8.389675, 8.868048], [3.796762, 5.803464, 8.094493], [5.699975, 7.538611, 7.20621], [1.885063, 4.985195, 6.27152], [3.796996, 6.677244, 5.669391], [3.799279, 0.877886, 14.982396], [5.696781, 2.649745, 16.173549], [3.800641, 4.36997, 16.840209], [3.789701, 1.82019, 17.724316], [5.696339, 3.561059, 18.580669], [5.696281, 0.996829, 19.447671], [5.697972, 1.837695, 0.840155], [7.596547, 3.587147, 1.728973], [7.596023, 1.066696, 3.135357], [5.563453, 2.847897, 3.247577], [5.571274, 8.318665, 4.581645], [5.697007, 2.428773, 13.810642], [7.598947, 4.161603, 13.194128], [3.797104, 1.612208, 12.28072], [5.697452, 3.320507, 11.385961], [5.696032, 0.746433, 10.623376], [3.796101, 2.449305, 9.725796], [5.698475, 4.134944, 8.843816], [5.698193, 1.570365, 8.080939], [7.596404, 3.278619, 7.166996], [3.796882, 0.770172, 6.320585], [5.70764, 2.40599, 5.581279], [5.697398, 5.089461, 14.971394], [7.592758, 6.930072, 16.163567], [5.696363, 8.626868, 16.864253], [5.696192, 6.070624, 17.686338], [7.603184, 7.815241, 18.60616], [7.609619, 5.254137, 19.400165], [7.596672, 6.122766, 0.799839], [1.875875, 7.799488, 1.746186], [1.92256, 5.255383, 2.545462], [7.595578, 6.803285, 3.261524], [7.597155, 4.225562, 4.438812], [7.591285, 6.66446, 13.813975], [1.898548, 8.410503, 13.206956], [5.696069, 5.850749, 12.280685], [7.59623, 7.566231, 11.400278], [7.597501, 4.992741, 10.613247], [5.694489, 6.69189, 9.740331], [7.596369, 8.381226, 8.873202], [7.596397, 5.805817, 8.078263], [1.893869, 7.539296, 7.206121], [5.708697, 4.984957, 6.270777], [7.59694, 6.725548, 5.63432]]}}, {"cell": "clean Σ9(221) tilt boundary", "k_mesh": [4, 4, 2], "energy_eV": -615856.3910071611, "stress_GPa": [[0.2942, -0.0, -0.0], [-0.0, -0.4854, -0.0], [-0.0, -0.0, -0.7075]], "total_site_moment_bohr_magnetons": 0.0, "start_made_by": "relaxation in the learned potential PET-OMat", "start_angstrom": {"symbols": ["Rh", "Rh", "Rh", "Rh", "Rh", "Rh", "Rh", "Rh", "Rh", "Rh", "Rh", "Rh", "Rh", "Rh", "Rh", "Rh", "Rh", "Rh", "Rh", "Rh", "Rh", "Rh", "Rh", "Rh", "Rh", "Rh", "Rh", "Rh", "Rh", "Rh", "Rh", "Rh", "Rh", "Rh", "Rh", "Rh", "Rh", "Rh", "Rh", "Rh", "Rh", "Rh", "Rh", "Rh", "Rh", "Rh", "Rh", "Rh", "Rh", "Rh", "Rh", "Rh", "Rh", "Rh", "Rh", "Rh", "Rh", "Rh", "Rh", "Rh", "Rh", "Rh", "Rh", "Rh", "Rh", "Rh", "Rh", "Rh", "Rh", "Rh", "Rh", "Rh", "Rh", "Rh", "Rh", "Rh", "Rh", "Rh", "Rh", "Rh", "Rh", "Rh", "Rh", "Rh", "Rh", "Rh", "Rh", "Rh", "Rh", "Rh", "Rh", "Rh", "Rh", "Rh", "Rh", "Rh"], "cell": [[8.060381, -0.0, -0.0], [-0.0, 8.060381, -0.0], [0.0, 0.0, 20.782022]], "positions": [[3.3586, 7.579174, 16.051456], [4.701997, 1.852554, 16.621307], [3.3586, 4.03587, 17.299337], [4.701997, 6.291034, 17.965432], [3.3586, 0.482644, 18.555604], [4.701997, 2.700612, 19.188815], [3.3586, 4.92499, 19.835748], [4.701997, 7.198304, 20.455529], [0.671807, 1.362302, 0.320441], [2.015203, 3.58027, 0.953652], [0.671807, 5.832261, 1.543824], [2.015203, 0.027043, 2.209919], [0.671807, 2.21036, 2.887949], [2.015203, 4.54412, 3.4578], [0.671807, 6.694467, 4.010562], [2.015203, 2.664277, 5.107683], [2.015203, 5.428828, 15.498694], [3.3586, 1.398637, 14.401573], [2.015203, 3.548984, 13.848811], [3.3586, 5.882744, 13.27896], [2.015203, 8.066061, 12.600929], [3.3586, 2.260843, 11.934835], [2.015203, 4.512834, 11.344663], [3.3586, 6.730802, 10.711452], [2.015203, 0.8948, 10.064519], [3.3586, 3.168114, 9.444737], [2.015203, 5.392493, 8.797804], [3.3586, 7.61046, 8.164593], [2.015203, 1.80207, 7.574421], [3.3586, 4.057234, 6.908327], [2.015203, 6.240551, 6.230296], [3.3586, 0.51393, 5.660445], [6.045394, 7.579174, 16.051456], [7.388791, 1.852554, 16.621307], [6.045394, 4.03587, 17.299337], [7.388791, 6.291034, 17.965432], [6.045394, 0.482644, 18.555604], [7.388791, 2.700612, 19.188815], [6.045394, 4.92499, 19.835748], [7.388791, 7.198304, 20.455529], [3.3586, 1.362302, 0.320441], [4.701997, 3.58027, 0.953652], [3.3586, 5.832261, 1.543824], [4.701997, 0.027043, 2.209919], [3.3586, 2.21036, 2.887949], [4.701997, 4.54412, 3.4578], [3.3586, 6.694467, 4.010562], [4.701997, 2.664277, 5.107683], [4.701997, 5.428828, 15.498694], [6.045394, 1.398637, 14.401573], [4.701997, 3.548984, 13.848811], [6.045394, 5.882744, 13.27896], [4.701997, 8.066061, 12.600929], [6.045394, 2.260843, 11.934835], [4.701997, 4.512834, 11.344663], [6.045394, 6.730802, 10.711452], [4.701997, 0.8948, 10.064519], [6.045394, 3.168114, 9.444737], [4.701997, 5.392493, 8.797804], [6.045394, 7.61046, 8.164593], [4.701997, 1.80207, 7.574421], [6.045394, 4.057234, 6.908327], [4.701997, 6.240551, 6.230296], [6.045394, 0.51393, 5.660445], [0.671807, 7.579174, 16.051456], [2.015203, 1.852554, 16.621307], [0.671807, 4.03587, 17.299337], [2.015203, 6.291034, 17.965432], [0.671807, 0.482644, 18.555604], [2.015203, 2.700612, 19.188815], [0.671807, 4.92499, 19.835748], [2.015203, 7.198304, 20.455529], [6.045394, 1.362302, 0.320441], [7.388791, 3.58027, 0.953652], [6.045394, 5.832261, 1.543824], [7.388791, 0.027043, 2.209919], [6.045394, 2.21036, 2.887949], [7.388791, 4.54412, 3.4578], [6.045394, 6.694467, 4.010562], [7.388791, 2.664277, 5.107683], [7.388791, 5.428828, 15.498694], [0.671807, 1.398637, 14.401573], [7.388791, 3.548984, 13.848811], [0.671807, 5.882744, 13.27896], [7.388791, 8.066061, 12.600929], [0.671807, 2.260843, 11.934835], [7.388791, 4.512834, 11.344663], [0.671807, 6.730802, 10.711452], [7.388791, 0.8948, 10.064519], [0.671807, 3.168114, 9.444737], [7.388791, 5.392493, 8.797804], [0.671807, 7.61046, 8.164593], [7.388791, 1.80207, 7.574421], [0.671807, 4.057234, 6.908327], [7.388791, 6.240551, 6.230296], [0.671807, 0.51393, 5.660445]]}, "relaxed_by_dft_angstrom": {"symbols": ["Rh", "Rh", "Rh", "Rh", "Rh", "Rh", "Rh", "Rh", "Rh", "Rh", "Rh", "Rh", "Rh", "Rh", "Rh", "Rh", "Rh", "Rh", "Rh", "Rh", "Rh", "Rh", "Rh", "Rh", "Rh", "Rh", "Rh", "Rh", "Rh", "Rh", "Rh", "Rh", "Rh", "Rh", "Rh", "Rh", "Rh", "Rh", "Rh", "Rh", "Rh", "Rh", "Rh", "Rh", "Rh", "Rh", "Rh", "Rh", "Rh", "Rh", "Rh", "Rh", "Rh", "Rh", "Rh", "Rh", "Rh", "Rh", "Rh", "Rh", "Rh", "Rh", "Rh", "Rh", "Rh", "Rh", "Rh", "Rh", "Rh", "Rh", "Rh", "Rh", "Rh", "Rh", "Rh", "Rh", "Rh", "Rh", "Rh", "Rh", "Rh", "Rh", "Rh", "Rh", "Rh", "Rh", "Rh", "Rh", "Rh", "Rh", "Rh", "Rh", "Rh", "Rh", "Rh", "Rh"], "cell": [[8.060381, 0.0, 0.0], [0.0, 8.060381, 0.0], [0.0, 0.0, 20.782022]], "positions": [[3.3586, 7.581341, 16.048625], [4.701997, 1.863163, 16.630248], [3.3586, 4.046292, 17.308897], [4.701997, 6.29341, 17.966564], [3.3586, 0.483321, 18.555436], [4.701997, 2.701338, 19.191984], [3.3586, 4.923671, 19.841101], [4.701997, 7.199623, 20.450177], [0.671807, 1.361575, 0.317271], [2.015203, 3.579593, 0.95382], [0.671807, 5.829884, 1.542692], [2.015203, 0.016621, 2.200359], [0.671807, 2.199751, 2.879008], [2.015203, 4.541954, 3.460631], [0.671807, 6.699629, 4.013869], [2.015203, 2.669439, 5.104376], [2.015203, 5.423666, 15.495387], [3.3586, 1.393475, 14.40488], [2.015203, 3.551151, 13.851642], [3.3586, 5.893353, 13.270019], [2.015203, 8.076483, 12.59137], [3.3586, 2.26322, 11.933703], [2.015203, 4.513511, 11.344831], [3.3586, 6.731529, 10.708282], [2.015203, 0.893481, 10.059166], [3.3586, 3.169433, 9.45009], [2.015203, 5.391766, 8.800973], [3.3586, 7.609784, 8.164425], [2.015203, 1.799694, 7.575553], [3.3586, 4.046812, 6.917886], [2.015203, 6.229941, 6.239237], [3.3586, 0.511763, 5.657614], [6.045394, 7.581341, 16.048625], [7.388791, 1.863163, 16.630248], [6.045394, 4.046292, 17.308897], [7.388791, 6.29341, 17.966564], [6.045394, 0.483321, 18.555436], [7.388791, 2.701338, 19.191984], [6.045394, 4.923671, 19.841101], [7.388791, 7.199623, 20.450177], [3.3586, 1.361575, 0.317271], [4.701997, 3.579593, 0.95382], [3.3586, 5.829884, 1.542692], [4.701997, 0.016621, 2.200359], [3.3586, 2.199751, 2.879008], [4.701997, 4.541954, 3.460631], [3.3586, 6.699629, 4.013869], [4.701997, 2.669439, 5.104376], [4.701997, 5.423666, 15.495387], [6.045394, 1.393475, 14.40488], [4.701997, 3.551151, 13.851642], [6.045394, 5.893353, 13.270019], [4.701997, 8.076483, 12.59137], [6.045394, 2.26322, 11.933703], [4.701997, 4.513511, 11.344831], [6.045394, 6.731529, 10.708282], [4.701997, 0.893481, 10.059166], [6.045394, 3.169433, 9.45009], [4.701997, 5.391766, 8.800973], [6.045394, 7.609784, 8.164425], [4.701997, 1.799694, 7.575553], [6.045394, 4.046812, 6.917886], [4.701997, 6.229941, 6.239237], [6.045394, 0.511763, 5.657614], [0.671807, 7.581341, 16.048625], [2.015203, 1.863163, 16.630248], [0.671807, 4.046292, 17.308897], [2.015203, 6.29341, 17.966564], [0.671807, 0.483321, 18.555436], [2.015203, 2.701338, 19.191984], [0.671807, 4.923671, 19.841101], [2.015203, 7.199623, 20.450177], [6.045394, 1.361575, 0.317271], [7.388791, 3.579593, 0.95382], [6.045394, 5.829884, 1.542692], [7.388791, 0.016621, 2.200359], [6.045394, 2.199751, 2.879008], [7.388791, 4.541954, 3.460631], [6.045394, 6.699629, 4.013869], [7.388791, 2.669439, 5.104376], [7.388791, 5.423666, 15.495387], [0.671807, 1.393475, 14.40488], [7.388791, 3.551151, 13.851642], [0.671807, 5.893353, 13.270019], [7.388791, 8.076483, 12.59137], [0.671807, 2.26322, 11.933703], [7.388791, 4.513511, 11.344831], [0.671807, 6.731529, 10.708282], [7.388791, 0.893481, 10.059166], [0.671807, 3.169433, 9.45009], [7.388791, 5.391766, 8.800973], [0.671807, 7.609784, 8.164425], [7.388791, 1.799694, 7.575553], [0.671807, 4.046812, 6.917886], [7.388791, 6.229941, 6.239237], [0.671807, 0.511763, 5.657614]]}}, {"cell": "Σ9(221) tilt boundary with one Ca", "site": "in place of one Rh, 0.4 Å from site 2, with like sites only 2.69 Å apart, 11 neighbours at 2.52–3.08 Å and the next at 3.35", "energy_from_the_grain_eV": -0.807, "k_mesh": [4, 4, 2], "energy_eV": -611263.2404901388, "stress_GPa": [[-0.813, -0.0, -0.0], [-0.0, -2.2577, 0.4443], [-0.0, 0.4443, -2.2437]], "total_site_moment_bohr_magnetons": 0.0, "start_made_by": "relaxation in the learned potential PET-OMat", "start_angstrom": {"symbols": ["Rh", "Rh", "Rh", "Rh", "Rh", "Rh", "Rh", "Rh", "Rh", "Rh", "Rh", "Rh", "Rh", "Rh", "Rh", "Rh", "Rh", "Rh", "Rh", "Rh", "Rh", "Rh", "Rh", "Rh", "Rh", "Rh", "Rh", "Rh", "Rh", "Rh", "Rh", "Rh", "Rh", "Rh", "Rh", "Rh", "Rh", "Rh", "Rh", "Rh", "Rh", "Rh", "Rh", "Rh", "Rh", "Rh", "Rh", "Rh", "Rh", "Rh", "Rh", "Rh", "Rh", "Rh", "Rh", "Rh", "Rh", "Rh", "Rh", "Rh", "Rh", "Rh", "Rh", "Rh", "Ca", "Rh", "Rh", "Rh", "Rh", "Rh", "Rh", "Rh", "Rh", "Rh", "Rh", "Rh", "Rh", "Rh", "Rh", "Rh", "Rh", "Rh", "Rh", "Rh", "Rh", "Rh", "Rh", "Rh", "Rh", "Rh", "Rh", "Rh", "Rh", "Rh", "Rh", "Rh"], "cell": [[8.060381, 0.0, 0.0], [0.0, 8.060381, 0.0], [0.0, 0.0, 20.782022]], "positions": [[3.397713, 7.519199, 16.04562], [4.702941, 1.791082, 16.677318], [3.374711, 4.00554, 17.384086], [4.702941, 6.237267, 17.999719], [3.34958, 0.426476, 18.565002], [4.702941, 2.638325, 19.234435], [3.362312, 4.881671, 19.887743], [4.702941, 7.164429, 20.473136], [0.672751, 1.334104, 0.361802], [2.01509, 3.54784, 0.986789], [0.672751, 5.803253, 1.557486], [2.017753, -0.015241, 2.219651], [0.672751, 2.163474, 2.905546], [2.015512, 4.531896, 3.468652], [0.672751, 6.68025, 4.029036], [2.016915, 2.692613, 5.116523], [2.057028, 5.219968, 15.532862], [3.342479, 1.462531, 14.438219], [2.066114, 3.645785, 13.689766], [3.352866, 5.98879, 13.34174], [2.001446, 8.146601, 12.626293], [3.369627, 2.287355, 11.902089], [2.02916, 4.573093, 11.284498], [3.354278, 6.794343, 10.726819], [2.013805, 0.933639, 10.046176], [3.365053, 3.210418, 9.434106], [2.019273, 5.44163, 8.789138], [3.359115, 7.650029, 8.158987], [2.016854, 1.833325, 7.569146], [3.362284, 4.08552, 6.91683], [2.016082, 6.268885, 6.247473], [3.360084, 0.533644, 5.641206], [6.008169, 7.519199, 16.04562], [7.368015, 1.83872, 16.693675], [6.031171, 4.00554, 17.384086], [7.393548, 6.255262, 17.991103], [6.056302, 0.426476, 18.565002], [7.391158, 2.651012, 19.236274], [6.04357, 4.881671, 19.887743], [7.393619, 7.170534, 20.469411], [3.357456, 1.323243, 0.349221], [4.702941, 3.550891, 0.969621], [3.358233, 5.805667, 1.565971], [4.702941, -0.011453, 2.219506], [3.361766, 2.165648, 2.908917], [4.702941, 4.526466, 3.462905], [3.361879, 6.678415, 4.033428], [4.702941, 2.692879, 5.117292], [4.702941, 5.337319, 15.539646], [6.063403, 1.462531, 14.438219], [4.702941, 3.594315, 13.79183], [6.053016, 5.98879, 13.34174], [4.702941, 8.137431, 12.608961], [6.036255, 2.287355, 11.902089], [4.702941, 4.577949, 11.342625], [6.051604, 6.794343, 10.726819], [4.702941, 0.926379, 10.04545], [6.040829, 3.210418, 9.434106], [4.702941, 5.445333, 8.814418], [6.046767, 7.650029, 8.158987], [4.702941, 1.830063, 7.567993], [6.043598, 4.08552, 6.91683], [4.702941, 6.267728, 6.257541], [6.045798, 0.533644, 5.641206], [0.672751, 7.525796, 15.598654], [2.037867, 1.83872, 16.693675], [0.672751, 4.013867, 17.359455], [2.012334, 6.255262, 17.991103], [0.672751, 0.433316, 18.56155], [2.014725, 2.651012, 19.236274], [0.672751, 4.890906, 19.860798], [2.012263, 7.170534, 20.469411], [6.048427, 1.323243, 0.349221], [7.390793, 3.54784, 0.986789], [6.04765, 5.805667, 1.565971], [7.38813, -0.015241, 2.219651], [6.044116, 2.165648, 2.908917], [7.39037, 4.531896, 3.468652], [6.044004, 6.678415, 4.033428], [7.388967, 2.692613, 5.116523], [7.348855, 5.219968, 15.532862], [0.672751, 1.7167, 14.439436], [7.339768, 3.645785, 13.689766], [0.672751, 5.875379, 13.208899], [7.404436, 8.146601, 12.626293], [0.672751, 2.311057, 11.888277], [7.376722, 4.573093, 11.284498], [0.672751, 6.793483, 10.706938], [7.392078, 0.933639, 10.046176], [0.672751, 3.215136, 9.420332], [7.38661, 5.44163, 8.789138], [0.672751, 7.650274, 8.156437], [7.389028, 1.833325, 7.569146], [0.672751, 4.086061, 6.909568], [7.3898, 6.268885, 6.247473], [0.672751, 0.535477, 5.637686]]}, "relaxed_by_dft_angstrom": {"symbols": ["Rh", "Rh", "Rh", "Rh", "Rh", "Rh", "Rh", "Rh", "Rh", "Rh", "Rh", "Rh", "Rh", "Rh", "Rh", "Rh", "Rh", "Rh", "Rh", "Rh", "Rh", "Rh", "Rh", "Rh", "Rh", "Rh", "Rh", "Rh", "Rh", "Rh", "Rh", "Rh", "Rh", "Rh", "Rh", "Rh", "Rh", "Rh", "Rh", "Rh", "Rh", "Rh", "Rh", "Rh", "Rh", "Rh", "Rh", "Rh", "Rh", "Rh", "Rh", "Rh", "Rh", "Rh", "Rh", "Rh", "Rh", "Rh", "Rh", "Rh", "Rh", "Rh", "Rh", "Rh", "Ca", "Rh", "Rh", "Rh", "Rh", "Rh", "Rh", "Rh", "Rh", "Rh", "Rh", "Rh", "Rh", "Rh", "Rh", "Rh", "Rh", "Rh", "Rh", "Rh", "Rh", "Rh", "Rh", "Rh", "Rh", "Rh", "Rh", "Rh", "Rh", "Rh", "Rh", "Rh"], "cell": [[8.060381, 0.0, 0.0], [0.0, 8.060381, 0.0], [0.0, 0.0, 20.782022]], "positions": [[3.399975, 7.536324, 16.068375], [4.702941, 1.816182, 16.662024], [3.374804, 4.015128, 17.378287], [4.702941, 6.241252, 18.001532], [3.34611, 0.437689, 18.561212], [4.702941, 2.64361, 19.229144], [3.364881, 4.885672, 19.88543], [4.702941, 7.171797, 20.473175], [0.672751, 1.343741, 0.357761], [2.013813, 3.552882, 0.986521], [0.672751, 5.808905, 1.55385], [2.018416, -0.009925, 2.21811], [0.672751, 2.165362, 2.903742], [2.014151, 4.537482, 3.469727], [0.672751, 6.686435, 4.02721], [2.017968, 2.692827, 5.114861], [2.062703, 5.244086, 15.531444], [3.349125, 1.444679, 14.429778], [2.059155, 3.626888, 13.719908], [3.353119, 5.962615, 13.323569], [2.006536, 8.128621, 12.622428], [3.369889, 2.287299, 11.906016], [2.027846, 4.56126, 11.292726], [3.355337, 6.783468, 10.721106], [2.013268, 0.930603, 10.049549], [3.365797, 3.204955, 9.437793], [2.018117, 5.436232, 8.790892], [3.359878, 7.646193, 8.159778], [2.016996, 1.832505, 7.568459], [3.361194, 4.086356, 6.918077], [2.015318, 6.269367, 6.247085], [3.361411, 0.534343, 5.644227], [6.005908, 7.536324, 16.068375], [7.37401, 1.850286, 16.670232], [6.031078, 4.015128, 17.378287], [7.394378, 6.258148, 17.995223], [6.059772, 0.437689, 18.561212], [7.38888, 2.660601, 19.229298], [6.041001, 4.885672, 19.88543], [7.39425, 7.176114, 20.468652], [3.356252, 1.328968, 0.344535], [4.702941, 3.552995, 0.973713], [3.35922, 5.809197, 1.56604], [4.702941, -0.005376, 2.218034], [3.361674, 2.168484, 2.909532], [4.702941, 4.530927, 3.469668], [3.360892, 6.68433, 4.032225], [4.702941, 2.693934, 5.119909], [4.702941, 5.362591, 15.532584], [6.056757, 1.444679, 14.429778], [4.702941, 3.58077, 13.815434], [6.052763, 5.962615, 13.323569], [4.702941, 8.124924, 12.603423], [6.035993, 2.287299, 11.906016], [4.702941, 4.568227, 11.348504], [6.050546, 6.783468, 10.721106], [4.702941, 0.922334, 10.051932], [6.040085, 3.204955, 9.437793], [4.702941, 5.438698, 8.810686], [6.046005, 7.646193, 8.159778], [4.702941, 1.829452, 7.571223], [6.044688, 4.086356, 6.918077], [4.702941, 6.265348, 6.25188], [6.044471, 0.534343, 5.644227], [0.672751, 7.516964, 15.635777], [2.031872, 1.850286, 16.670232], [0.672751, 4.022279, 17.351243], [2.011504, 6.258148, 17.995223], [0.672751, 0.448338, 18.5547], [2.017003, 2.660601, 19.229298], [0.672751, 4.892307, 19.861713], [2.011633, 7.176114, 20.468652], [6.049631, 1.328968, 0.344535], [7.392069, 3.552882, 0.986521], [6.046662, 5.809197, 1.56604], [7.387466, -0.009925, 2.21811], [6.044208, 2.168484, 2.909532], [7.391732, 4.537482, 3.469727], [6.04499, 6.68433, 4.032225], [7.387914, 2.692827, 5.114861], [7.34318, 5.244086, 15.531444], [0.672751, 1.656597, 14.407818], [7.346727, 3.626888, 13.719908], [0.672751, 5.869561, 13.220565], [7.399346, 8.128621, 12.622428], [0.672751, 2.30862, 11.886758], [7.378036, 4.56126, 11.292726], [0.672751, 6.78167, 10.70922], [7.392615, 0.930603, 10.049549], [0.672751, 3.209035, 9.423371], [7.387765, 5.436232, 8.790892], [0.672751, 7.646676, 8.16008], [7.388887, 1.832505, 7.568459], [0.672751, 4.087045, 6.906342], [7.390564, 6.269367, 6.247085], [0.672751, 0.534486, 5.643917]]}}, {"cell": "Σ9(221) tilt boundary with one Ca", "site": "in place of one Rh, 0.3 Å from site 3, with like sites only 2.69 Å apart, 13 neighbours at 2.67–3.38 Å and the next at 3.86", "energy_from_the_grain_eV": -0.488, "k_mesh": [4, 4, 2], "energy_eV": -611262.9099686318, "stress_GPa": [[-1.347, -0.0, -0.0], [-0.0, -1.5777, -0.7712], [-0.0, -0.7712, -2.5699]], "total_site_moment_bohr_magnetons": 0.0, "start_made_by": "relaxation in the learned potential PET-OMat", "start_angstrom": {"symbols": ["Rh", "Ca", "Rh", "Rh", "Rh", "Rh", "Rh", "Rh", "Rh", "Rh", "Rh", "Rh", "Rh", "Rh", "Rh", "Rh", "Rh", "Rh", "Rh", "Rh", "Rh", "Rh", "Rh", "Rh", "Rh", "Rh", "Rh", "Rh", "Rh", "Rh", "Rh", "Rh", "Rh", "Rh", "Rh", "Rh", "Rh", "Rh", "Rh", "Rh", "Rh", "Rh", "Rh", "Rh", "Rh", "Rh", "Rh", "Rh", "Rh", "Rh", "Rh", "Rh", "Rh", "Rh", "Rh", "Rh", "Rh", "Rh", "Rh", "Rh", "Rh", "Rh", "Rh", "Rh", "Rh", "Rh", "Rh", "Rh", "Rh", "Rh", "Rh", "Rh", "Rh", "Rh", "Rh", "Rh", "Rh", "Rh", "Rh", "Rh", "Rh", "Rh", "Rh", "Rh", "Rh", "Rh", "Rh", "Rh", "Rh", "Rh", "Rh", "Rh", "Rh", "Rh", "Rh", "Rh"], "cell": [[8.060381, 0.0, 0.0], [0.0, 8.060381, 0.0], [0.0, 0.0, 20.782022]], "positions": [[3.355329, 7.552687, 16.048673], [4.702941, 2.13106, 16.486602], [3.284059, 4.197804, 17.435548], [4.702941, 6.367248, 17.991673], [3.358551, 0.547707, 18.570572], [4.702941, 2.779617, 19.27025], [3.360376, 5.000715, 19.894945], [4.702941, 7.263915, 20.47348], [0.672751, 1.41817, 0.336382], [2.016028, 3.636202, 0.975662], [0.672751, 5.881057, 1.561506], [2.016619, 0.067556, 2.227751], [0.672751, 2.255155, 2.871894], [2.015339, 4.577701, 3.50497], [0.672751, 6.736436, 4.018787], [2.013897, 2.636865, 5.098499], [2.011833, 5.423253, 15.496918], [3.310928, 1.265375, 14.325727], [2.029323, 3.489413, 13.898844], [3.363434, 5.828902, 13.260715], [2.001427, 7.997298, 12.539273], [3.359803, 2.219234, 11.904985], [2.01838, 4.462667, 11.344972], [3.360909, 6.677594, 10.682042], [2.012439, 0.853183, 10.0421], [3.356092, 3.132966, 9.433638], [2.014336, 5.348499, 8.785517], [3.358665, 7.569695, 8.157633], [2.014742, 1.77046, 7.575659], [3.35991, 4.010466, 6.90591], [2.015519, 6.186884, 6.22313], [3.358567, 0.493861, 5.686078], [6.050554, 7.552687, 16.048673], [7.42999, 1.916266, 16.611631], [6.121823, 4.197804, 17.435548], [7.405258, 6.396134, 18.005312], [6.047331, 0.547707, 18.570572], [7.380659, 2.751266, 19.211975], [6.045507, 5.000715, 19.894945], [7.397897, 7.251219, 20.496961], [3.358684, 1.41548, 0.336451], [4.702941, 3.645163, 1.003649], [3.359302, 5.882033, 1.581685], [4.702941, 0.066937, 2.217912], [3.357865, 2.251965, 2.87787], [4.702941, 4.576387, 3.50557], [3.360021, 6.741286, 4.0245], [4.702941, 2.636211, 5.100521], [4.702941, 5.363957, 15.50991], [6.094955, 1.265375, 14.325727], [4.702941, 3.490857, 13.789789], [6.042449, 5.828902, 13.260715], [4.702941, 8.019434, 12.561993], [6.046079, 2.219234, 11.904985], [4.702941, 4.470372, 11.305546], [6.044974, 6.677594, 10.682042], [4.702941, 0.849602, 10.045277], [6.049791, 3.132966, 9.433638], [4.702941, 5.350785, 8.783445], [6.047217, 7.569695, 8.157633], [4.702941, 1.768797, 7.575361], [6.045973, 4.010466, 6.90591], [4.702941, 6.188904, 6.223456], [6.047316, 0.493861, 5.686078], [0.672751, 7.604209, 16.078301], [1.975893, 1.916266, 16.611631], [0.672751, 4.095815, 17.332466], [2.000625, 6.396134, 18.005312], [0.672751, 0.542757, 18.571083], [2.025224, 2.751266, 19.211975], [0.672751, 4.976118, 19.864728], [2.007985, 7.251219, 20.496961], [6.047199, 1.41548, 0.336451], [7.389854, 3.636202, 0.975662], [6.04658, 5.882033, 1.581685], [7.389264, 0.067556, 2.227751], [6.048018, 2.251965, 2.87787], [7.390544, 4.577701, 3.50497], [6.045862, 6.741286, 4.0245], [7.391986, 2.636865, 5.098499], [7.39405, 5.423253, 15.496918], [0.672751, 1.327782, 14.379811], [7.37656, 3.489413, 13.898844], [0.672751, 5.825532, 13.250691], [7.404456, 7.997298, 12.539273], [0.672751, 2.223181, 11.930187], [7.387502, 4.462667, 11.344972], [0.672751, 6.680251, 10.689592], [7.393444, 0.853183, 10.0421], [0.672751, 3.134273, 9.44896], [7.391546, 5.348499, 8.785517], [0.672751, 7.56516, 8.15272], [7.391141, 1.77046, 7.575659], [0.672751, 4.011108, 6.913212], [7.390363, 6.186884, 6.22313], [0.672751, 0.491538, 5.682056]]}, "relaxed_by_dft_angstrom": {"symbols": ["Rh", "Ca", "Rh", "Rh", "Rh", "Rh", "Rh", "Rh", "Rh", "Rh", "Rh", "Rh", "Rh", "Rh", "Rh", "Rh", "Rh", "Rh", "Rh", "Rh", "Rh", "Rh", "Rh", "Rh", "Rh", "Rh", "Rh", "Rh", "Rh", "Rh", "Rh", "Rh", "Rh", "Rh", "Rh", "Rh", "Rh", "Rh", "Rh", "Rh", "Rh", "Rh", "Rh", "Rh", "Rh", "Rh", "Rh", "Rh", "Rh", "Rh", "Rh", "Rh", "Rh", "Rh", "Rh", "Rh", "Rh", "Rh", "Rh", "Rh", "Rh", "Rh", "Rh", "Rh", "Rh", "Rh", "Rh", "Rh", "Rh", "Rh", "Rh", "Rh", "Rh", "Rh", "Rh", "Rh", "Rh", "Rh", "Rh", "Rh", "Rh", "Rh", "Rh", "Rh", "Rh", "Rh", "Rh", "Rh", "Rh", "Rh", "Rh", "Rh", "Rh", "Rh", "Rh", "Rh"], "cell": [[8.060381, 0.0, 0.0], [0.0, 8.060381, 0.0], [0.0, 0.0, 20.782022]], "positions": [[3.353505, 7.551016, 16.04242], [4.702941, 2.131142, 16.486653], [3.28347, 4.189206, 17.426706], [4.702941, 6.377821, 17.989271], [3.3609, 0.550571, 18.563864], [4.702941, 2.777737, 19.269552], [3.363215, 4.997664, 19.888724], [4.702941, 7.257672, 20.473748], [0.672751, 1.419521, 0.337887], [2.017603, 3.635238, 0.975011], [0.672751, 5.88036, 1.562921], [2.016194, 0.068897, 2.230712], [0.672751, 2.256359, 2.875832], [2.018093, 4.575034, 3.494696], [0.672751, 6.726572, 4.021781], [2.012759, 2.644873, 5.100782], [2.010985, 5.414652, 15.496913], [3.320839, 1.283175, 14.332209], [2.023277, 3.486189, 13.888136], [3.368067, 5.828622, 13.266089], [2.000322, 7.995524, 12.550947], [3.356984, 2.217016, 11.911685], [2.017383, 4.461133, 11.3451], [3.358996, 6.678016, 10.686999], [2.013406, 0.851034, 10.044483], [3.357011, 3.132236, 9.435475], [2.015332, 5.350829, 8.788925], [3.358302, 7.573987, 8.159007], [2.01375, 1.770473, 7.575805], [3.361337, 4.014255, 6.905147], [2.016486, 6.19159, 6.227778], [3.358781, 0.500581, 5.678294], [6.052378, 7.551016, 16.04242], [7.421478, 1.918596, 16.610227], [6.122412, 4.189206, 17.426706], [7.406401, 6.399389, 18.002805], [6.044983, 0.550571, 18.563864], [7.378426, 2.745234, 19.206484], [6.042668, 4.997664, 19.888724], [7.396495, 7.24772, 20.496224], [3.357503, 1.412547, 0.336389], [4.702941, 3.642259, 1.010033], [3.357432, 5.884596, 1.580168], [4.702941, 0.06741, 2.215184], [3.357242, 2.249058, 2.881067], [4.702941, 4.575118, 3.495476], [3.361271, 6.737125, 4.026134], [4.702941, 2.643604, 5.100832], [4.702941, 5.368281, 15.516443], [6.085044, 1.283175, 14.332209], [4.702941, 3.498959, 13.785864], [6.037816, 5.828622, 13.266089], [4.702941, 8.01283, 12.569953], [6.048898, 2.217016, 11.911685], [4.702941, 4.472772, 11.304075], [6.046887, 6.678016, 10.686999], [4.702941, 0.851333, 10.051483], [6.048872, 3.132236, 9.435475], [4.702941, 5.354012, 8.784534], [6.04758, 7.573987, 8.159007], [4.702941, 1.768141, 7.577015], [6.044545, 4.014255, 6.905147], [4.702941, 6.194236, 6.227101], [6.047102, 0.500581, 5.678294], [0.672751, 7.589588, 16.066882], [1.984405, 1.918596, 16.610227], [0.672751, 4.096275, 17.334547], [1.999482, 6.399389, 18.002805], [0.672751, 0.540494, 18.573647], [2.027456, 2.745234, 19.206484], [0.672751, 4.972475, 19.859912], [2.009388, 7.24772, 20.496224], [6.04838, 1.412547, 0.336389], [7.388279, 3.635238, 0.975011], [6.048451, 5.884596, 1.580168], [7.389689, 0.068897, 2.230712], [6.04864, 2.249058, 2.881067], [7.387789, 4.575034, 3.494696], [6.044612, 6.737125, 4.026134], [7.393124, 2.644873, 5.100782], [7.394898, 5.414652, 15.496913], [0.672751, 1.328368, 14.38484], [7.382606, 3.486189, 13.888136], [0.672751, 5.819205, 13.252108], [7.40556, 7.995524, 12.550947], [0.672751, 2.217094, 11.929319], [7.3885, 4.461133, 11.3451], [0.672751, 6.680483, 10.697621], [7.392477, 0.851034, 10.044483], [0.672751, 3.13404, 9.447869], [7.39055, 5.350829, 8.788925], [0.672751, 7.567016, 8.155193], [7.392132, 1.770473, 7.575805], [0.672751, 4.015294, 6.915097], [7.389397, 6.19159, 6.227778], [0.672751, 0.494435, 5.675622]]}}, {"cell": "Σ9(221) tilt boundary with one Ca", "site": "in place of one Rh, 0.4 Å from site 4, with like sites only 2.69 Å apart, 11 neighbours at 2.65–3.04 Å and the next at 3.40", "energy_from_the_grain_eV": -0.414, "k_mesh": [4, 4, 2], "energy_eV": -611262.8621153855, "stress_GPa": [[-1.6318, -0.0, -0.0], [-0.0, -2.5522, -0.0576], [-0.0, -0.0576, -1.7444]], "total_site_moment_bohr_magnetons": 0.0, "start_made_by": "relaxation in the learned potential PET-OMat", "start_angstrom": {"symbols": ["Rh", "Rh", "Rh", "Rh", "Rh", "Rh", "Rh", "Rh", "Rh", "Rh", "Rh", "Rh", "Rh", "Rh", "Rh", "Rh", "Rh", "Rh", "Rh", "Rh", "Rh", "Rh", "Rh", "Rh", "Rh", "Rh", "Rh", "Rh", "Rh", "Rh", "Rh", "Rh", "Rh", "Rh", "Rh", "Rh", "Rh", "Rh", "Rh", "Rh", "Rh", "Rh", "Rh", "Rh", "Rh", "Rh", "Rh", "Rh", "Rh", "Rh", "Rh", "Rh", "Rh", "Rh", "Rh", "Rh", "Rh", "Rh", "Rh", "Rh", "Rh", "Rh", "Rh", "Rh", "Rh", "Rh", "Ca", "Rh", "Rh", "Rh", "Rh", "Rh", "Rh", "Rh", "Rh", "Rh", "Rh", "Rh", "Rh", "Rh", "Rh", "Rh", "Rh", "Rh", "Rh", "Rh", "Rh", "Rh", "Rh", "Rh", "Rh", "Rh", "Rh", "Rh", "Rh", "Rh"], "cell": [[8.060381, 0.0, 0.0], [0.0, 8.060381, 0.0], [0.0, 0.0, 20.782022]], "positions": [[3.400628, 7.624904, 16.11813], [4.702941, 1.918907, 16.623159], [3.398182, 4.091324, 17.313758], [4.702941, 6.297606, 18.006656], [3.376471, 0.50142, 18.61619], [4.702941, 2.715007, 19.194802], [3.344469, 4.929575, 19.847287], [4.702941, 7.192618, 20.489283], [0.672751, 1.374081, 0.336975], [2.013507, 3.590454, 0.968354], [0.672751, 5.8397, 1.576075], [2.015747, 0.027606, 2.225027], [0.672751, 2.211828, 2.890241], [2.017401, 4.546174, 3.48854], [0.672751, 6.700768, 4.021808], [2.014907, 2.659544, 5.113395], [2.066064, 5.617893, 15.376057], [3.358946, 1.387221, 14.409851], [2.019392, 3.564008, 13.873822], [3.379758, 5.854854, 13.185191], [2.014563, 8.073089, 12.597696], [3.358295, 2.257116, 11.939572], [2.013359, 4.490964, 11.321849], [3.358033, 6.729099, 10.698019], [2.014589, 0.890003, 10.065398], [3.359981, 3.154738, 9.44227], [2.016093, 5.38392, 8.796753], [3.359358, 7.604194, 8.165479], [2.015343, 1.786635, 7.576589], [3.359124, 4.038461, 6.919798], [2.015742, 6.222684, 6.243298], [3.359758, 0.50767, 5.659865], [6.005254, 7.624904, 16.11813], [7.32419, 1.746348, 16.69089], [6.0077, 4.091324, 17.313758], [7.378116, 6.324002, 17.988237], [6.029412, 0.50142, 18.61619], [7.38039, 2.719126, 19.223092], [6.061414, 4.929575, 19.847287], [7.391125, 7.204788, 20.480253], [3.365119, 1.370825, 0.351049], [4.702941, 3.59034, 0.970147], [3.356209, 5.828004, 1.564997], [4.702941, 0.028568, 2.207672], [3.359068, 2.210159, 2.896876], [4.702941, 4.546203, 3.479399], [3.362928, 6.702491, 4.023801], [4.702941, 2.662194, 5.112826], [4.702941, 5.495232, 15.475892], [6.046936, 1.387221, 14.409851], [4.702941, 3.55293, 13.875158], [6.026125, 5.854854, 13.185191], [4.702941, 8.072735, 12.58975], [6.047587, 2.257116, 11.939572], [4.702941, 4.486485, 11.321794], [6.047849, 6.729099, 10.698019], [4.702941, 0.890104, 10.06144], [6.045901, 3.154738, 9.44227], [4.702941, 5.384529, 8.796578], [6.046525, 7.604194, 8.165479], [4.702941, 1.787849, 7.575929], [6.046758, 4.038461, 6.919798], [4.702941, 6.223209, 6.243964], [6.046124, 0.50767, 5.659865], [0.672751, 7.611122, 16.120222], [2.081692, 1.746348, 16.69089], [0.672751, 3.984287, 16.970448], [2.027766, 6.324002, 17.988237], [0.672751, 0.506641, 18.598578], [2.025492, 2.719126, 19.223092], [0.672751, 4.937592, 19.855103], [2.014757, 7.204788, 20.480253], [6.040764, 1.370825, 0.351049], [7.392375, 3.590454, 0.968354], [6.049674, 5.828004, 1.564997], [7.390136, 0.027606, 2.225027], [6.046814, 2.210159, 2.896876], [7.388482, 4.546174, 3.48854], [6.042955, 6.702491, 4.023801], [7.390975, 2.659544, 5.113395], [7.339818, 5.617893, 15.376057], [0.672751, 1.402275, 14.442828], [7.38649, 3.564008, 13.873822], [0.672751, 5.866097, 13.206079], [7.391319, 8.073089, 12.597696], [0.672751, 2.258665, 11.956974], [7.392523, 4.490964, 11.321849], [0.672751, 6.726897, 10.700184], [7.391293, 0.890003, 10.065398], [0.672751, 3.153643, 9.447803], [7.389789, 5.38392, 8.796753], [0.672751, 7.603595, 8.166102], [7.39054, 1.786635, 7.576589], [0.672751, 4.037555, 6.921708], [7.39014, 6.222684, 6.243298], [0.672751, 0.505193, 5.66079]]}, "relaxed_by_dft_angstrom": {"symbols": ["Rh", "Rh", "Rh", "Rh", "Rh", "Rh", "Rh", "Rh", "Rh", "Rh", "Rh", "Rh", "Rh", "Rh", "Rh", "Rh", "Rh", "Rh", "Rh", "Rh", "Rh", "Rh", "Rh", "Rh", "Rh", "Rh", "Rh", "Rh", "Rh", "Rh", "Rh", "Rh", "Rh", "Rh", "Rh", "Rh", "Rh", "Rh", "Rh", "Rh", "Rh", "Rh", "Rh", "Rh", "Rh", "Rh", "Rh", "Rh", "Rh", "Rh", "Rh", "Rh", "Rh", "Rh", "Rh", "Rh", "Rh", "Rh", "Rh", "Rh", "Rh", "Rh", "Rh", "Rh", "Rh", "Rh", "Ca", "Rh", "Rh", "Rh", "Rh", "Rh", "Rh", "Rh", "Rh", "Rh", "Rh", "Rh", "Rh", "Rh", "Rh", "Rh", "Rh", "Rh", "Rh", "Rh", "Rh", "Rh", "Rh", "Rh", "Rh", "Rh", "Rh", "Rh", "Rh", "Rh"], "cell": [[8.060381, 0.0, 0.0], [0.0, 8.060381, 0.0], [0.0, 0.0, 20.782022]], "positions": [[3.405354, 7.622314, 16.106547], [4.702941, 1.913121, 16.62992], [3.397149, 4.08667, 17.323275], [4.702941, 6.301101, 18.002076], [3.380693, 0.50028, 18.617655], [4.702941, 2.709861, 19.198235], [3.341378, 4.930474, 19.840643], [4.702941, 7.187913, 20.490048], [0.672751, 1.369804, 0.338734], [2.012295, 3.589872, 0.963355], [0.672751, 5.838494, 1.582867], [2.014767, 0.028662, 2.225844], [0.672751, 2.2202, 2.885019], [2.017838, 4.545235, 3.488282], [0.672751, 6.702108, 4.021535], [2.014543, 2.660236, 5.115415], [2.062287, 5.608159, 15.387736], [3.360505, 1.401435, 14.411069], [2.019503, 3.568497, 13.866629], [3.377314, 5.855698, 13.196922], [2.015797, 8.076029, 12.605954], [3.359693, 2.254086, 11.933931], [2.01304, 4.494486, 11.32537], [3.357001, 6.731911, 10.704169], [2.015084, 0.889854, 10.064686], [3.360254, 3.156085, 9.443285], [2.016529, 5.385503, 8.79945], [3.358343, 7.603644, 8.165243], [2.014758, 1.787013, 7.577354], [3.358815, 4.040098, 6.922219], [2.016663, 6.220425, 6.240702], [3.359395, 0.508935, 5.659829], [6.000529, 7.622314, 16.106547], [7.331776, 1.737898, 16.687252], [6.008733, 4.08667, 17.323275], [7.382803, 6.32375, 17.982876], [6.025189, 0.50028, 18.617655], [7.385928, 2.721963, 19.212307], [6.064505, 4.930474, 19.840643], [7.392373, 7.203271, 20.47689], [3.366283, 1.367106, 0.354073], [4.702941, 3.59154, 0.967316], [3.355601, 5.825424, 1.564562], [4.702941, 0.029083, 2.211464], [3.357047, 2.213362, 2.89753], [4.702941, 4.545681, 3.477688], [3.364721, 6.703603, 4.022068], [4.702941, 2.66601, 5.114675], [4.702941, 5.481236, 15.482065], [6.045377, 1.401435, 14.411069], [4.702941, 3.551786, 13.863289], [6.028568, 5.855698, 13.196922], [4.702941, 8.071758, 12.598718], [6.046189, 2.254086, 11.933931], [4.702941, 4.494379, 11.325554], [6.048881, 6.731911, 10.704169], [4.702941, 0.886382, 10.059149], [6.045629, 3.156085, 9.443285], [4.702941, 5.385622, 8.799511], [6.047539, 7.603644, 8.165243], [4.702941, 1.788373, 7.576066], [6.047068, 4.040098, 6.922219], [4.702941, 6.223935, 6.244118], [6.046488, 0.508935, 5.659829], [0.672751, 7.604529, 16.103204], [2.074106, 1.737898, 16.687252], [0.672751, 3.970542, 16.964573], [2.023079, 6.32375, 17.982876], [0.672751, 0.511506, 18.59529], [2.019954, 2.721963, 19.212307], [0.672751, 4.940099, 19.849682], [2.013509, 7.203271, 20.47689], [6.039599, 1.367106, 0.354073], [7.393588, 3.589872, 0.963355], [6.050281, 5.825424, 1.564562], [7.391115, 0.028662, 2.225844], [6.048835, 2.213362, 2.89753], [7.388044, 4.545235, 3.488282], [6.041161, 6.703603, 4.022068], [7.39134, 2.660236, 5.115415], [7.343595, 5.608159, 15.387736], [0.672751, 1.412562, 14.436262], [7.386379, 3.568497, 13.866629], [0.672751, 5.871513, 13.214779], [7.390085, 8.076029, 12.605954], [0.672751, 2.257195, 11.95302], [7.392842, 4.494486, 11.32537], [0.672751, 6.731415, 10.706665], [7.390798, 0.889854, 10.064686], [0.672751, 3.154834, 9.448408], [7.389353, 5.385503, 8.79945], [0.672751, 7.601908, 8.168611], [7.391125, 1.787013, 7.577354], [0.672751, 4.039603, 6.921972], [7.389219, 6.220425, 6.240702], [0.672751, 0.504995, 5.662374]]}}, {"cell": "clean Σ5(100) twist boundary", "k_mesh": [4, 4, 2], "energy_eV": -641516.1895458375, "stress_GPa": [[0.8023, 0.0, -0.0], [0.0, 0.8023, -0.0], [-0.0, -0.0, -0.1472]], "total_site_moment_bohr_magnetons": 0.0, "start_made_by": "relaxation in the learned potential PET-OMat", "start_angstrom": {"symbols": ["Rh", "Rh", "Rh", "Rh", "Rh", "Rh", "Rh", "Rh", "Rh", "Rh", "Rh", "Rh", "Rh", "Rh", "Rh", "Rh", "Rh", "Rh", "Rh", "Rh", "Rh", "Rh", "Rh", "Rh", "Rh", "Rh", "Rh", "Rh", "Rh", "Rh", "Rh", "Rh", "Rh", "Rh", "Rh", "Rh", "Rh", "Rh", "Rh", "Rh", "Rh", "Rh", "Rh", "Rh", "Rh", "Rh", "Rh", "Rh", "Rh", "Rh", "Rh", "Rh", "Rh", "Rh", "Rh", "Rh", "Rh", "Rh", "Rh", "Rh", "Rh", "Rh", "Rh", "Rh", "Rh", "Rh", "Rh", "Rh", "Rh", "Rh", "Rh", "Rh", "Rh", "Rh", "Rh", "Rh", "Rh", "Rh", "Rh", "Rh", "Rh", "Rh", "Rh", "Rh", "Rh", "Rh", "Rh", "Rh", "Rh", "Rh", "Rh", "Rh", "Rh", "Rh", "Rh", "Rh", "Rh", "Rh", "Rh", "Rh"], "cell": [[8.060381, -2.686794, 0.0], [2.686794, 8.060381, 0.0], [0.0, 0.0, 19.503282]], "positions": [[8.083359, 2.701958, 15.791338], [2.668111, 2.695696, 15.791338], [2.692072, 5.36479, 15.791338], [8.062528, -2.67476, 15.519738], [8.059397, 0.032864, 15.791338], [9.422802, 4.045449, 17.599945], [4.035563, 4.025347, 17.599945], [6.715907, 1.372307, 17.599945], [1.328668, 1.352205, 17.599945], [1.345544, 4.042224, 17.627482], [0.002148, 0.012033, 0.010569], [8.048191, 0.004111, 0.010569], [8.054606, 2.713164, 0.010569], [2.696864, 2.68449, 0.010569], [2.703279, 5.393543, 0.010569], [1.328668, 1.352205, 1.924476], [1.345544, 4.042224, 1.896938], [9.422802, 4.045449, 1.924476], [4.035563, 4.025347, 1.924476], [6.715907, 1.372307, 1.924476], [2.668111, 2.695696, 3.733082], [2.692072, 5.36479, 3.733082], [5.375735, 2.698827, 4.004682], [8.059397, 0.032864, 3.733082], [8.083359, 2.701958, 3.733082], [2.972624, 6.206444, 13.484723], [7.778846, -0.80879, 13.484723], [7.241705, 2.98251, 13.484723], [9.405925, 1.35543, 13.756323], [3.509765, 2.415144, 13.484723], [7.537876, 1.098317, 11.676117], [1.602657, 2.174174, 11.676117], [9.148812, 3.22348, 11.676117], [3.213594, 4.299337, 11.676117], [5.375735, 2.698827, 11.64858], [9.405925, 1.35543, 9.76221], [3.480039, 2.423431, 9.76221], [2.964337, 6.176718, 9.76221], [7.787133, -0.779064, 9.76221], [7.271431, 2.974223, 9.76221], [3.213594, 4.299337, 7.848304], [8.062528, -2.67476, 7.875841], [7.537876, 1.098317, 7.848304], [1.602657, 2.174174, 7.848304], [9.148812, 3.22348, 7.848304], [7.778846, -0.80879, 6.039697], [7.241705, 2.98251, 6.039697], [9.405925, 1.35543, 5.768097], [3.509765, 2.415144, 6.039697], [2.972624, 6.206444, 6.039697], [2.709772, 0.015165, 15.791338], [8.041698, 5.382489, 15.791338], [5.378866, -0.008797, 15.791338], [5.375735, 2.698827, 15.519738], [5.372603, 5.406451, 15.791338], [4.049214, 1.358655, 17.599945], [6.722357, -1.34824, 17.599945], [4.029113, 6.745894, 17.599945], [6.702255, 4.038999, 17.599945], [4.032338, -1.331364, 17.627482], [5.375735, 2.698827, 0.010569], [5.361397, 5.377698, 0.010569], [2.681018, 0.026371, 0.010569], [8.070451, 5.371283, 0.010569], [5.390072, 0.019956, 0.010569], [6.702255, 4.038999, 1.924476], [4.032338, -1.331364, 1.896938], [4.049214, 1.358655, 1.924476], [6.722357, -1.34824, 1.924476], [4.029113, 6.745894, 1.924476], [8.041698, 5.382489, 3.733082], [5.378866, -0.008797, 3.733082], [8.062528, -2.67476, 4.004682], [5.372603, 5.406451, 3.733082], [2.709772, 0.015165, 3.733082], [5.659418, 0.832857, 13.484723], [5.092052, 4.564797, 13.484723], [1.868117, 0.295716, 13.484723], [4.032338, -1.331364, 13.756323], [8.883352, 5.101938, 13.484723], [4.851082, 6.471904, 11.676117], [6.976245, 4.860968, 11.676117], [3.775225, 0.536686, 11.676117], [5.900388, -1.07425, 11.676117], [8.062528, -2.67476, 11.64858], [4.032338, -1.331364, 9.76221], [8.853626, 5.110225, 9.76221], [5.65113, 0.803131, 9.76221], [5.100339, 4.594523, 9.76221], [1.897844, 0.287429, 9.76221], [5.900388, -1.07425, 7.848304], [5.375735, 2.698827, 7.875841], [4.851082, 6.471904, 7.848304], [6.976245, 4.860968, 7.848304], [3.775225, 0.536686, 7.848304], [5.092052, 4.564797, 6.039697], [1.868117, 0.295716, 6.039697], [4.032338, -1.331364, 5.768097], [8.883352, 5.101938, 6.039697], [5.659418, 0.832857, 6.039697]]}, "relaxed_by_dft_angstrom": {"symbols": ["Rh", "Rh", "Rh", "Rh", "Rh", "Rh", "Rh", "Rh", "Rh", "Rh", "Rh", "Rh", "Rh", "Rh", "Rh", "Rh", "Rh", "Rh", "Rh", "Rh", "Rh", "Rh", "Rh", "Rh", "Rh", "Rh", "Rh", "Rh", "Rh", "Rh", "Rh", "Rh", "Rh", "Rh", "Rh", "Rh", "Rh", "Rh", "Rh", "Rh", "Rh", "Rh", "Rh", "Rh", "Rh", "Rh", "Rh", "Rh", "Rh", "Rh", "Rh", "Rh", "Rh", "Rh", "Rh", "Rh", "Rh", "Rh", "Rh", "Rh", "Rh", "Rh", "Rh", "Rh", "Rh", "Rh", "Rh", "Rh", "Rh", "Rh", "Rh", "Rh", "Rh", "Rh", "Rh", "Rh", "Rh", "Rh", "Rh", "Rh", "Rh", "Rh", "Rh", "Rh", "Rh", "Rh", "Rh", "Rh", "Rh", "Rh", "Rh", "Rh", "Rh", "Rh", "Rh", "Rh", "Rh", "Rh", "Rh", "Rh"], "cell": [[8.060381, -2.686794, 0.0], [2.686794, 8.060381, 0.0], [0.0, 0.0, 19.503282]], "positions": [[8.09272, 2.694908, 15.78222], [2.65875, 2.702746, 15.78222], [2.685023, 5.35543, 15.78222], [8.062528, -2.674761, 15.528626], [8.066447, 0.042224, 15.78222], [9.417969, 4.045945, 17.601695], [4.03606, 4.030181, 17.601695], [6.71541, 1.367473, 17.601695], [1.333501, 1.351709, 17.601695], [1.345544, 4.042224, 17.639641], [0.002147, 0.012033, 0.010569], [8.04953, 7.3e-05, 0.010569], [8.050569, 2.711825, 0.010569], [2.700901, 2.685829, 0.010569], [2.701939, 5.397581, 0.010569], [1.333501, 1.351709, 1.922726], [1.345544, 4.042224, 1.884779], [9.417969, 4.045945, 1.922726], [4.03606, 4.030181, 1.922726], [6.71541, 1.367473, 1.922726], [2.65875, 2.702746, 3.7422], [2.685023, 5.35543, 3.7422], [5.375735, 2.698827, 3.995795], [8.066447, 0.042224, 3.7422], [8.09272, 2.694908, 3.7422], [2.9726, 6.218163, 13.493841], [7.778869, -0.820509, 13.493841], [7.229986, 2.982486, 13.493841], [9.405925, 1.35543, 13.747436], [3.521483, 2.415168, 13.493841], [7.535373, 1.094152, 11.674367], [1.606822, 2.171672, 11.674367], [9.144648, 3.225982, 11.674367], [3.216097, 4.303502, 11.674367], [5.375735, 2.698827, 11.63642], [9.405925, 1.35543, 9.76221], [3.477612, 2.426925, 9.76221], [2.960843, 6.174292, 9.76221], [7.790626, -0.776638, 9.76221], [7.273857, 2.970729, 9.76221], [3.216097, 4.303502, 7.850054], [8.062528, -2.674761, 7.888], [7.535373, 1.094152, 7.850054], [1.606822, 2.171672, 7.850054], [9.144648, 3.225982, 7.850054], [7.778869, -0.820509, 6.030579], [7.229986, 2.982486, 6.030579], [9.405925, 1.35543, 5.776985], [3.521483, 2.415168, 6.030579], [2.9726, 6.218163, 6.030579], [2.719132, 0.008115, 15.78222], [8.032337, 5.389539, 15.78222], [5.371816, -0.018158, 15.78222], [5.375735, 2.698827, 15.528626], [5.379654, 5.415812, 15.78222], [4.044381, 1.359152, 17.601695], [6.722853, -1.343407, 17.601695], [4.028616, 6.741061, 17.601695], [6.707088, 4.038502, 17.601695], [4.032338, -1.331364, 17.639641], [5.375735, 2.698827, 0.010569], [5.362737, 5.373661, 0.010569], [2.676981, 0.025032, 0.010569], [8.074489, 5.372622, 0.010569], [5.388733, 0.023993, 0.010569], [6.707088, 4.038502, 1.922726], [4.032338, -1.331364, 1.884779], [4.044381, 1.359152, 1.922726], [6.722853, -1.343407, 1.922726], [4.028616, 6.741061, 1.922726], [8.032337, 5.389539, 3.7422], [5.371816, -0.018158, 3.7422], [8.062528, -2.674761, 3.995795], [5.379654, 5.415812, 3.7422], [2.719132, 0.008115, 3.7422], [5.659394, 0.844576, 13.493841], [5.092076, 4.553078, 13.493841], [1.856399, 0.295693, 13.493841], [4.032338, -1.331364, 13.747436], [8.895071, 5.101961, 13.493841], [4.84858, 6.46774, 11.674367], [6.98041, 4.858465, 11.674367], [3.77106, 0.539189, 11.674367], [5.90289, -1.070086, 11.674367], [8.062528, -2.674761, 11.63642], [4.032338, -1.331364, 9.76221], [8.8512, 5.113719, 9.76221], [5.647637, 0.800705, 9.76221], [5.103833, 4.596949, 9.76221], [1.90027, 0.283935, 9.76221], [5.90289, -1.070086, 7.850054], [5.375735, 2.698827, 7.888], [4.84858, 6.46774, 7.850054], [6.98041, 4.858465, 7.850054], [3.77106, 0.539189, 7.850054], [5.092076, 4.553078, 6.030579], [1.856399, 0.295693, 6.030579], [4.032338, -1.331364, 5.776985], [8.895071, 5.101961, 6.030579], [5.659394, 0.844576, 6.030579]]}}, {"cell": "Σ5(100) twist boundary with one Ca", "site": "in place of one Rh, 0.0 Å from site 2, 12 neighbours at 2.82–2.86 Å and the next at 3.74", "energy_from_the_grain_eV": -1.145, "k_mesh": [4, 4, 2], "energy_eV": -636923.3758065535, "stress_GPa": [[-0.6318, 0.0, -0.0], [0.0, -0.6318, -0.0], [-0.0, -0.0, -1.7011]], "total_site_moment_bohr_magnetons": 0.0, "start_made_by": "relaxation in the learned potential PET-OMat", "start_angstrom": {"symbols": ["Rh", "Rh", "Rh", "Rh", "Rh", "Rh", "Rh", "Rh", "Rh", "Rh", "Rh", "Rh", "Rh", "Rh", "Rh", "Rh", "Rh", "Rh", "Rh", "Rh", "Rh", "Rh", "Rh", "Rh", "Rh", "Rh", "Rh", "Rh", "Rh", "Rh", "Rh", "Rh", "Rh", "Rh", "Rh", "Rh", "Rh", "Rh", "Rh", "Rh", "Rh", "Rh", "Rh", "Rh", "Rh", "Rh", "Rh", "Rh", "Rh", "Rh", "Rh", "Rh", "Rh", "Rh", "Rh", "Rh", "Rh", "Rh", "Rh", "Rh", "Rh", "Rh", "Rh", "Rh", "Rh", "Rh", "Rh", "Rh", "Rh", "Rh", "Rh", "Rh", "Rh", "Rh", "Rh", "Rh", "Rh", "Rh", "Rh", "Rh", "Rh", "Rh", "Rh", "Rh", "Rh", "Rh", "Rh", "Rh", "Rh", "Rh", "Rh", "Rh", "Rh", "Rh", "Rh", "Rh", "Rh", "Ca", "Rh", "Rh"], "cell": [[8.060381, -2.686794, 0.0], [2.686794, 8.060381, 0.0], [0.0, 0.0, 19.503282]], "positions": [[8.092302, 2.698119, 15.785821], [2.660602, 2.706474, 15.785821], [2.685481, 5.360034, 15.785821], [8.063245, -2.671292, 15.534284], [8.067422, 0.044558, 15.785821], [9.41693, 4.050643, 17.599329], [4.038007, 4.035406, 17.599329], [6.714898, 1.369186, 17.599329], [1.335975, 1.353948, 17.599329], [1.346261, 4.045693, 17.629268], [0.002864, 0.015502, -0.003248], [8.054997, -0.000648, -0.001926], [8.047097, 2.710545, -0.001926], [2.705807, 2.694047, -0.001926], [2.697907, 5.405239, -0.001926], [1.32126, 1.377177, 1.8886], [1.346261, 4.045693, 1.873775], [9.431645, 4.027414, 1.8886], [4.014778, 4.020691, 1.8886], [6.738127, 1.3839, 1.8886], [2.661379, 2.711622, 3.738869], [2.680333, 5.36081, 3.738869], [5.376452, 2.702296, 3.993921], [8.072571, 0.043782, 3.738869], [8.091525, 2.692971, 3.738869], [2.977372, 6.221978, 13.505878], [7.775531, -0.817387, 13.505878], [7.230357, 2.99001, 13.505878], [9.406642, 1.358899, 13.763573], [3.522546, 2.414581, 13.505878], [7.534457, 1.101612, 11.694865], [1.603548, 2.173507, 11.694865], [9.149356, 3.231084, 11.694865], [3.218448, 4.302979, 11.694865], [5.376452, 2.702296, 11.654584], [9.406642, 1.358899, 9.794296], [3.47497, 2.449307, 9.798065], [2.942646, 6.174401, 9.798065], [7.810257, -0.769809, 9.798065], [7.277934, 2.955284, 9.798065], [3.21533, 4.295207, 7.876777], [8.063245, -2.671292, 7.914916], [7.537575, 1.109385, 7.876777], [1.595776, 2.176625, 7.876777], [9.157128, 3.227966, 7.876777], [7.73437, -0.796477, 6.041629], [7.251267, 3.031171, 6.041629], [9.406642, 1.358899, 5.781261], [3.501636, 2.37342, 6.041629], [3.018533, 6.201068, 6.041629], [2.72253, 0.011931, 15.785269], [8.030373, 5.39266, 15.785269], [5.372881, -0.01737, 15.785269], [5.376452, 2.702296, 15.534284], [5.380024, 5.421961, 15.785269], [4.04585, 1.3617, 17.599482], [6.722649, -1.34069, 17.599482], [4.030254, 6.745282, 17.599482], [6.707052, 4.042891, 17.599482], [4.033055, -1.327895, 17.638831], [5.376452, 2.702296, -0.003248], [5.364324, 5.380283, 0.007636], [2.680852, 0.02763, 0.007636], [8.072053, 5.376962, 0.007636], [5.388579, 0.024308, 0.007636], [6.708335, 4.035532, 1.911803], [4.033055, -1.327895, 1.902914], [4.044567, 1.369059, 1.911803], [6.730008, -1.339407, 1.911803], [4.022895, 6.743999, 1.911803], [8.077066, 5.368079, 3.691622], [5.397462, 0.029323, 3.691622], [8.063245, -2.671292, 3.993921], [5.355443, 5.375268, 3.691622], [2.675837, 0.036513, 3.691622], [5.660619, 0.849203, 13.505899], [5.092285, 4.555388, 13.505899], [1.855958, 0.29967, 13.505899], [4.033055, -1.327895, 13.756157], [8.896947, 5.104922, 13.505899], [4.849593, 6.472288, 11.6911], [6.980048, 4.862229, 11.6911], [3.772857, 0.542362, 11.6911], [5.903311, -1.067696, 11.6911], [8.063245, -2.671292, 11.654584], [4.033055, -1.327895, 9.769086], [8.847999, 5.116135, 9.785242], [5.649407, 0.800257, 9.785242], [5.103498, 4.604335, 9.785242], [1.904905, 0.288456, 9.785242], [5.930159, -1.060372, 7.902843], [5.376452, 2.702296, 7.914916], [4.822745, 6.464963, 7.902843], [6.987373, 4.835381, 7.902843], [3.765532, 0.56921, 7.902843], [5.025158, 4.481595, 6.020595], [1.782165, 0.366798, 6.020595], [4.033055, -1.327895, 5.763176], [8.97074, 5.037794, 6.020595], [5.727747, 0.922996, 6.020595]]}, "relaxed_by_dft_angstrom": {"symbols": ["Rh", "Rh", "Rh", "Rh", "Rh", "Rh", "Rh", "Rh", "Rh", "Rh", "Rh", "Rh", "Rh", "Rh", "Rh", "Rh", "Rh", "Rh", "Rh", "Rh", "Rh", "Rh", "Rh", "Rh", "Rh", "Rh", "Rh", "Rh", "Rh", "Rh", "Rh", "Rh", "Rh", "Rh", "Rh", "Rh", "Rh", "Rh", "Rh", "Rh", "Rh", "Rh", "Rh", "Rh", "Rh", "Rh", "Rh", "Rh", "Rh", "Rh", "Rh", "Rh", "Rh", "Rh", "Rh", "Rh", "Rh", "Rh", "Rh", "Rh", "Rh", "Rh", "Rh", "Rh", "Rh", "Rh", "Rh", "Rh", "Rh", "Rh", "Rh", "Rh", "Rh", "Rh", "Rh", "Rh", "Rh", "Rh", "Rh", "Rh", "Rh", "Rh", "Rh", "Rh", "Rh", "Rh", "Rh", "Rh", "Rh", "Rh", "Rh", "Rh", "Rh", "Rh", "Rh", "Rh", "Rh", "Ca", "Rh", "Rh"], "cell": [[8.060381, -2.686794, 0.0], [2.686794, 8.060381, 0.0], [0.0, 0.0, 19.503282]], "positions": [[8.089404, 2.698389, 15.787609], [2.6635, 2.706202, 15.787609], [2.685752, 5.362931, 15.787609], [8.063245, -2.671292, 15.537861], [8.067152, 0.04166, 15.787609], [9.416835, 4.052159, 17.598767], [4.039521, 4.0355, 17.598767], [6.713383, 1.369092, 17.598767], [1.336068, 1.352433, 17.598767], [1.346261, 4.045693, 17.626531], [0.002864, 0.015502, 0.001563], [8.054213, 0.003048, -0.001049], [8.050791, 2.711328, -0.001049], [2.702112, 2.693263, -0.001049], [2.698691, 5.401544, -0.001049], [1.319716, 1.376857, 1.891998], [1.346261, 4.045693, 1.879069], [9.433188, 4.027735, 1.891998], [4.015098, 4.019147, 1.891998], [6.737806, 1.385445, 1.891998], [2.660994, 2.708621, 3.743892], [2.683333, 5.360425, 3.743892], [5.376452, 2.702296, 3.991969], [8.069571, 0.044166, 3.743892], [8.09191, 2.69597, 3.743892], [2.975301, 6.221281, 13.504991], [7.777602, -0.816689, 13.504991], [7.231054, 2.987939, 13.504991], [9.406642, 1.358899, 13.760895], [3.52185, 2.416653, 13.504991], [7.53637, 1.099747, 11.693719], [1.605413, 2.17542, 11.693719], [9.147491, 3.229171, 11.693719], [3.216534, 4.304845, 11.693719], [5.376452, 2.702296, 11.652251], [9.406642, 1.358899, 9.789292], [3.476789, 2.451314, 9.794318], [2.94064, 6.17622, 9.794318], [7.812264, -0.771628, 9.794318], [7.276115, 2.953277, 9.794318], [3.219657, 4.295149, 7.873186], [8.063245, -2.671292, 7.907277], [7.533247, 1.109443, 7.873186], [1.595718, 2.172297, 7.873186], [9.157186, 3.232294, 7.873186], [7.722836, -0.788367, 6.042523], [7.259376, 3.042705, 6.042523], [9.406642, 1.358899, 5.796864], [3.493528, 2.361886, 6.042523], [3.030068, 6.192959, 6.042523], [2.72136, 0.012876, 15.784948], [8.031543, 5.391715, 15.784948], [5.373826, -0.0162, 15.784948], [5.376452, 2.702296, 15.537861], [5.379078, 5.420792, 15.784948], [4.045201, 1.360662, 17.601505], [6.721612, -1.340041, 17.601505], [4.031292, 6.744633, 17.601505], [6.707703, 4.043929, 17.601505], [4.033055, -1.327895, 17.63893], [5.376452, 2.702296, 0.001563], [5.364196, 5.379739, 0.00787], [2.680308, 0.027758, 0.00787], [8.072596, 5.376833, 0.00787], [5.388708, 0.024852, 0.00787], [6.708315, 4.03473, 1.912251], [4.033055, -1.327895, 1.906902], [4.044588, 1.369861, 1.912251], [6.730811, -1.339428, 1.912251], [4.022093, 6.74402, 1.912251], [8.077788, 5.366732, 3.689913], [5.398809, 0.030044, 3.689913], [8.063245, -2.671292, 3.991969], [5.354095, 5.374547, 3.689913], [2.675116, 0.037859, 3.689913], [5.6604, 0.848563, 13.504502], [5.092503, 4.556028, 13.504502], [1.856597, 0.299451, 13.504502], [4.033055, -1.327895, 13.752476], [8.896307, 5.105141, 13.504502], [4.848423, 6.471041, 11.690714], [6.981294, 4.86106, 11.690714], [3.77161, 0.543531, 11.690714], [5.904481, -1.06645, 11.690714], [8.063245, -2.671292, 11.652251], [4.033055, -1.327895, 9.771854], [8.848207, 5.117131, 9.783917], [5.64841, 0.800463, 9.783917], [5.104494, 4.604128, 9.783917], [1.904697, 0.28746, 9.783917], [5.924096, -1.068458, 7.90064], [5.376452, 2.702296, 7.907277], [4.828808, 6.47305, 7.90064], [6.979285, 4.841445, 7.90064], [3.773619, 0.563146, 7.90064], [5.031976, 4.486145, 6.020238], [1.786713, 0.359978, 6.020238], [4.033055, -1.327895, 5.768387], [8.966191, 5.044614, 6.020238], [5.720928, 0.918447, 6.020238]]}}, {"cell": "Σ5(100) twist boundary with one Ca", "site": "in place of one Rh, 0.3 Å from site 1, with like sites only 2.46 Å apart, 11 neighbours at 2.52–3.12 Å and the next at 3.49", "energy_from_the_grain_eV": -0.706, "k_mesh": [4, 4, 2], "energy_eV": -636922.9345616797, "stress_GPa": [[-0.6202, 0.1476, 0.6025], [0.1476, -0.6174, 0.3884], [0.6025, 0.3884, -1.7745]], "total_site_moment_bohr_magnetons": 0.0, "start_made_by": "relaxation in the learned potential PET-OMat", "start_angstrom": {"symbols": ["Rh", "Rh", "Rh", "Rh", "Rh", "Rh", "Rh", "Rh", "Rh", "Rh", "Rh", "Rh", "Rh", "Rh", "Rh", "Rh", "Rh", "Rh", "Rh", "Rh", "Rh", "Rh", "Rh", "Rh", "Rh", "Rh", "Rh", "Rh", "Rh", "Rh", "Rh", "Rh", "Rh", "Rh", "Rh", "Rh", "Rh", "Rh", "Rh", "Rh", "Rh", "Rh", "Rh", "Rh", "Rh", "Rh", "Rh", "Rh", "Rh", "Rh", "Rh", "Rh", "Rh", "Rh", "Rh", "Rh", "Rh", "Rh", "Rh", "Rh", "Rh", "Rh", "Rh", "Rh", "Rh", "Rh", "Rh", "Rh", "Rh", "Rh", "Rh", "Rh", "Rh", "Rh", "Ca", "Rh", "Rh", "Rh", "Rh", "Rh", "Rh", "Rh", "Rh", "Rh", "Rh", "Rh", "Rh", "Rh", "Rh", "Rh", "Rh", "Rh", "Rh", "Rh", "Rh", "Rh", "Rh", "Rh", "Rh", "Rh"], "cell": [[8.060381, -2.686794, 0.0], [2.686794, 8.060381, 0.0], [0.0, 0.0, 19.503282]], "positions": [[8.152245, 2.736195, 15.756566], [2.711026, 2.74491, 15.792806], [2.748862, 5.388957, 15.77934], [8.095507, -2.649738, 15.530817], [8.128248, 0.070978, 15.777656], [9.476464, 4.095138, 17.587291], [4.101389, 4.068758, 17.590702], [6.784747, 1.396957, 17.589856], [1.396005, 1.387924, 17.593113], [1.415155, 4.09135, 17.628553], [0.084133, 0.051646, -0.005978], [8.110272, 0.057052, -0.015785], [8.113143, 2.755811, -0.016922], [2.770768, 2.724314, -0.007418], [2.755185, 5.438258, -0.026828], [1.411911, 1.424775, 1.867233], [1.420802, 4.118405, 1.848968], [9.474418, 4.101153, 1.905377], [4.10324, 4.087919, 1.882314], [6.803711, 1.398261, 1.905289], [2.732584, 2.902421, 3.726285], [2.765532, 5.468895, 3.717504], [5.394141, 2.654845, 3.998681], [8.213773, 0.065479, 3.735019], [8.153618, 2.735834, 3.756391], [2.91539, 6.197834, 13.480137], [7.722514, -0.847929, 13.517087], [7.171417, 2.950616, 13.503135], [9.371329, 1.343045, 13.744625], [3.466835, 2.375432, 13.498334], [7.47873, 1.06273, 11.689095], [1.550289, 2.137936, 11.688353], [9.081011, 3.191705, 11.688115], [3.154365, 4.270947, 11.688525], [5.31138, 2.667046, 11.648949], [9.334055, 1.321045, 9.782611], [3.411345, 2.393065, 9.774812], [2.897273, 6.133519, 9.785569], [7.725451, -0.802528, 9.786017], [7.201817, 2.934664, 9.777239], [3.149273, 4.275983, 7.870899], [7.942816, -2.713922, 7.957643], [7.459017, 1.06016, 7.860405], [1.527302, 2.167268, 7.885619], [9.075101, 3.176371, 7.868439], [7.701529, -0.855389, 6.008863], [7.163184, 2.933047, 6.029983], [9.351711, 1.340246, 5.807105], [3.423024, 2.37088, 6.040778], [2.91591, 6.189956, 6.057784], [2.779471, 0.052052, 15.756285], [8.08189, 5.43641, 15.790511], [5.435492, 0.014829, 15.782029], [5.407291, 2.723155, 15.535408], [5.440236, 5.451613, 15.773085], [4.106732, 1.399177, 17.589569], [6.786021, -1.306917, 17.593708], [4.094396, 6.78025, 17.586294], [6.761873, 4.073158, 17.590277], [4.093643, -1.282317, 17.627857], [5.46357, 2.755542, -0.022567], [5.432988, 5.4336, -0.003136], [2.746898, 0.066388, 0.018031], [8.149632, 5.404795, -0.016482], [5.454493, 0.067276, 0.001393], [6.771414, 4.070467, 1.898189], [4.118309, -1.294286, 1.851939], [4.148553, 1.428755, 1.872741], [6.809183, -1.321547, 1.902231], [4.09276, 6.783987, 1.892381], [8.04082, 5.439205, 3.7343], [5.579695, -0.004241, 3.728954], [7.992377, -2.648873, 4.001229], [5.453951, 5.355512, 3.727201], [2.84839, 0.132052, 3.954847], [5.603141, 0.820654, 13.48364], [5.027119, 4.526365, 13.518772], [1.802256, 0.260497, 13.496957], [3.995469, -1.345355, 13.740445], [8.841511, 5.066241, 13.498613], [4.791563, 6.434879, 11.682174], [6.918966, 4.822673, 11.693183], [3.714058, 0.503941, 11.680324], [5.842622, -1.101496, 11.690132], [7.998734, -2.702122, 11.645266], [3.966942, -1.374561, 9.781937], [8.782226, 5.076996, 9.786457], [5.585243, 0.768261, 9.775375], [5.040727, 4.550412, 9.787238], [1.83348, 0.251336, 9.777279], [5.840275, -1.103022, 7.872286], [5.295254, 2.657094, 7.891786], [4.783719, 6.3995, 7.890346], [6.918562, 4.786406, 7.884792], [3.705463, 0.494358, 7.865274], [5.023716, 4.511773, 6.020716], [1.710001, 0.251927, 6.197673], [4.003801, -1.4499, 5.925081], [8.836334, 5.043537, 6.046727], [5.561807, 0.803416, 6.04315]]}, "relaxed_by_dft_angstrom": {"symbols": ["Rh", "Rh", "Rh", "Rh", "Rh", "Rh", "Rh", "Rh", "Rh", "Rh", "Rh", "Rh", "Rh", "Rh", "Rh", "Rh", "Rh", "Rh", "Rh", "Rh", "Rh", "Rh", "Rh", "Rh", "Rh", "Rh", "Rh", "Rh", "Rh", "Rh", "Rh", "Rh", "Rh", "Rh", "Rh", "Rh", "Rh", "Rh", "Rh", "Rh", "Rh", "Rh", "Rh", "Rh", "Rh", "Rh", "Rh", "Rh", "Rh", "Rh", "Rh", "Rh", "Rh", "Rh", "Rh", "Rh", "Rh", "Rh", "Rh", "Rh", "Rh", "Rh", "Rh", "Rh", "Rh", "Rh", "Rh", "Rh", "Rh", "Rh", "Rh", "Rh", "Rh", "Rh", "Ca", "Rh", "Rh", "Rh", "Rh", "Rh", "Rh", "Rh", "Rh", "Rh", "Rh", "Rh", "Rh", "Rh", "Rh", "Rh", "Rh", "Rh", "Rh", "Rh", "Rh", "Rh", "Rh", "Rh", "Rh", "Rh"], "cell": [[8.060381, -2.686794, 0.0], [2.686794, 8.060381, 0.0], [0.0, 0.0, 19.503282]], "positions": [[8.159104, 2.746701, 15.752158], [2.720528, 2.753621, 15.797268], [2.759884, 5.391082, 15.779015], [8.103703, -2.642892, 15.540055], [8.134186, 0.073235, 15.779095], [9.482498, 4.097298, 17.586333], [4.108089, 4.072857, 17.594825], [6.78818, 1.40572, 17.58888], [1.401315, 1.391758, 17.593183], [1.418835, 4.095556, 17.627981], [0.092292, 0.056824, -0.00436], [8.112626, 0.065642, -0.013488], [8.118203, 2.761055, -0.012935], [2.772932, 2.724973, -0.006297], [2.760323, 5.439373, -0.026635], [1.414771, 1.426511, 1.870857], [1.427301, 4.118945, 1.854782], [9.484828, 4.103296, 1.908522], [4.106149, 4.089602, 1.883117], [6.807381, 1.4051, 1.913318], [2.748654, 2.901107, 3.730901], [2.777528, 5.477502, 3.718339], [5.408897, 2.654621, 3.981216], [8.224581, 0.064902, 3.73643], [8.167117, 2.746541, 3.764825], [2.905076, 6.19492, 13.478444], [7.714126, -0.850337, 13.522796], [7.166067, 2.940779, 13.501921], [9.362756, 1.337152, 13.737598], [3.456337, 2.365591, 13.499326], [7.473171, 1.057571, 11.688128], [1.543007, 2.132518, 11.687932], [9.074623, 3.189867, 11.684792], [3.149126, 4.265523, 11.689442], [5.304152, 2.660979, 11.650648], [9.327162, 1.316095, 9.78066], [3.403155, 2.387634, 9.774779], [2.892855, 6.12947, 9.784288], [7.718346, -0.807802, 9.780234], [7.19628, 2.931118, 9.774543], [3.144966, 4.272059, 7.869642], [7.937553, -2.717477, 7.940463], [7.455652, 1.056927, 7.858673], [1.518874, 2.159536, 7.882108], [9.069607, 3.172573, 7.864731], [7.690175, -0.850522, 5.999978], [7.154545, 2.925673, 6.027304], [9.352031, 1.331741, 5.812016], [3.409395, 2.364147, 6.05684], [2.908948, 6.183892, 6.061363], [2.786001, 0.062071, 15.751655], [8.092461, 5.447749, 15.79378], [5.448088, 0.023453, 15.786231], [5.413514, 2.729271, 15.540934], [5.450588, 5.452715, 15.774015], [4.111594, 1.403745, 17.589464], [6.791272, -1.299405, 17.600254], [4.100145, 6.784189, 17.584624], [6.770949, 4.078948, 17.593403], [4.099486, -1.276221, 17.62647], [5.468675, 2.762083, -0.015619], [5.440696, 5.439105, -0.003004], [2.750685, 0.06946, 0.016523], [8.15828, 5.40911, -0.014431], [5.45681, 0.072692, 0.006646], [6.777558, 4.077046, 1.900496], [4.117973, -1.289609, 1.860901], [4.151454, 1.429601, 1.875495], [6.811513, -1.316295, 1.898865], [4.097315, 6.788289, 1.896665], [8.044585, 5.447782, 3.733254], [5.59073, 0.000375, 3.732813], [8.009795, -2.641614, 3.987292], [5.460095, 5.357629, 3.725795], [2.841297, 0.140846, 3.942298], [5.593216, 0.813655, 13.480239], [5.016678, 4.524217, 13.525074], [1.796335, 0.25041, 13.49612], [3.989033, -1.350867, 13.736024], [8.832207, 5.055613, 13.499965], [4.783581, 6.428213, 11.680508], [6.910945, 4.81876, 11.695136], [3.706402, 0.498209, 11.678752], [5.83713, -1.10732, 11.690743], [7.991724, -2.705001, 11.646391], [3.960819, -1.381868, 9.781], [8.774448, 5.072989, 9.784805], [5.581262, 0.760891, 9.775921], [5.036, 4.542454, 9.786726], [1.824458, 0.245087, 9.775236], [5.832937, -1.110572, 7.864366], [5.291418, 2.653646, 7.891929], [4.77982, 6.397076, 7.888831], [6.909103, 4.784971, 7.879229], [3.702772, 0.489579, 7.873748], [5.016958, 4.508272, 6.016107], [1.724082, 0.242444, 6.201927], [3.995008, -1.440135, 5.911285], [8.832303, 5.037677, 6.039919], [5.543929, 0.802101, 6.048017]]}}], "run_times": ["r²SCAN equation of state in the DFT code (1 atoms): 7 s on 16 vCPUs (AMD EPYC).", "vibrations with the learned potential PET-OMat (108 atoms): 112 s on 16 vCPUs (AMD EPYC).", "search for sites, and vibrations, with the learned potential PET-OMat, 4 runs (88 to 108 atoms): 73 to 224 s each on 16 vCPUs (AMD EPYC, Intel Xeon).", "r²SCAN relaxation, 13 runs (88 to 108 atoms): 40 to 615 s each on 16 vCPUs (AMD EPYC).", "search for the boundary's structure with the learned potential PET-OMat, 3 runs (88 to 100 atoms): 59 to 96 s each on 16 vCPUs (AMD EPYC)."]}